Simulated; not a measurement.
{"material": "Pb in Ti at 600 K", "family": "solutes at the grain boundaries of liners, plugs and other chip metals", "design": {"metal": "Ti", "solute": "Pb", "kelvin": 600}, "subject": "A solute's segregation to high-angle grain boundaries of a metal", "method": "The DFT code: r²SCAN with PAW at 420 eV and Gaussian smearing of 0.2 eV, extrapolated to none, with spin where the host is Co, and a starting spin on solutes that may keep one. One solute lies in a crystal of 96 to 128 atoms, or at one of three high-angle boundaries in a periodic bicrystal of 80 to 112. The learned potential PET-OMat (or PET-MAD, for Ti, and for O and F in Co, Mo and W) picks up to four sites at each, and DFT relaxes them. The boundaries' widths, the harmonic vibrations and the thermal expansion come from such a potential. White and Coghlan's isotherm combines the sites. Each energy is corrected, from DFT's stress, for the strain that the cell would release if the grain could swell or the boundary widen. The boundary's stiffness is the potential's.", "check_against_measurements": {"summary": "No usable free energy of one solute was found measured in any of these metals, so the checks are on others. On fourteen pairs in Cu, Ni, Al, Pt and Nb, the change between two solutes was 0.28 eV off, against 0.46 for predicting no change, and on ten in Fe it was 0.55 against 0.35, mostly since P and S were 1.1 and 0.7 eV too strong, with nearly every large change in the right direction. The measured values were about 0.6 of ours, so the error grows with the strength. Four pairs in hcp metals were checked, which is too few for a verdict. Ca and Y in Mg (−0.37 and −0.25 eV) were near the −0.32 and −0.27 that we derived from single boundaries' profiles (Mouhib 2024, whose own value from the peak is about −0.16, and Robson 2016). Co and Cr in Zr were too strong by 1.2 and 0.5 eV, against tracer diffusion's −0.07 and 0 (Corvalán Moya 2007), and the cause is unchecked. In an as-grown Ru film, which needn't be at equilibrium, one impurity that segregates in our calculation wasn't enriched at the boundaries (Wang and co-workers). Nothing checks the deepest site or the added volume, and the clean boundaries' energies, which the reports print, failed a check against hot metals, by threefold in W and Mo.", "properties": {"free energy of segregation to the boundaries": {"bar": "unchecked", "least_change_taken_as_resolved": "0.7 eV"}}, "failed": {"a clean boundary's energy": "an error in a change of 0.60 in the logarithm, against a bar of 0.30 and 0.50 for predicting no change"}}, "limits": "Three ordered boundaries stand for a polycrystal's. The sites fill independently, so solutes neither attract nor repel one another, beyond their own images 5 to 10 Å away. Whether the solute would dissolve or precipitate isn't tested. A site is set aside if the boundary rebuilds around it and stays so without the solute. In the small cell one grain can slide about 1 Å towards a solute. Such sites are kept, and their number is rough. A solute with no preference comes out near −0.05 eV, since the sites that are counted can make several monolayers. The boundaries in Ti, hcp Co and Au include twins or other boundaries of low energy, since some that are more general rebuild in the potential. r²SCAN in the DFT code gives hcp Co a fault of −75 mJ/m², against a measured 27 (Korner 1983), and magnetises Pd, which is held nonmagnetic here. The causes are unchecked. A solute with spin starts from one state in each cell, and no lower one is sought. In test cells of non-magnetic metals, of which only Cu's had a grain boundary, other starts lowered none by more than 0.13 eV, except Co in Au (0.7 eV). At the twist boundaries of Ti and hcp Co, the k-mesh lacks some of the cell's symmetry along its long axis, which the DFT code may warn of. The effect wasn't measured.", "values": [{"property": "volume that one dissolved atom adds", "value": 6.013, "unit": "Å³"}, {"property": "free energy of segregation to the boundaries", "value": -0.359, "unit": "eV"}, {"property": "segregation energy at the deepest site that was calculated", "value": -0.486, "unit": "eV"}], "free_energy_of_segregation_eV_by_kelvin": {"400": -0.389, "500": -0.373, "600": -0.359, "700": -0.35, "800": -0.346, "900": -0.346}, "report": "Ti is hcp here, with a = 2.935 Å, c = 4.637 Å and a bulk modulus of 118 GPa.\nIn the grain, Pb (in place of one Ti, 12 neighbours at 2.94–2.97 Å and the next at 4.16) changes the volume by +6.01 Å³, or +35% of one Ti atom's. The learned potential PET-MAD relaxed that cell, and r²SCAN relaxed it further.\nThe energy to move one Pb from the grain to each site, without vibrations, so that a negative one attracts it. The learned potential PET-MAD picked and first relaxed these sites, and r²SCAN in the DFT code relaxed them further wherever its forces asked for that. A site's number names a place in that clean boundary, and is the same for every solute in this metal. Its count can take in other sites that are nearly alike.\n  Σ13(31-40) tilt, clean 0.84 J/m² at 0 K:\n    -0.08 eV, counted as 2.0 sites/nm² (in place of one Ti, 0.0 Å from site 17, 12 neighbours at 2.80–3.06 Å and the next at 4.09)\n    +0.01 eV, counted as 2.0 sites/nm² (in place of one Ti, 0.1 Å from site 14, 12 neighbours at 2.77–3.12 Å and the next at 4.08)\n    +0.04 eV, counted as 2.0 sites/nm² (in place of one Ti, 0.1 Å from site 16, 12 neighbours at 2.80–3.04 Å and the next at 4.08)\n  (10-11) twin, clean 0.12 J/m² at 0 K:\n    -0.19 eV, counted as 6.4 sites/nm² (in place of one Ti, 0.1 Å from site 5, with like sites only 2.82 Å apart, 12 neighbours at 2.82–3.04 Å and the next at 4.09)\n    -0.03 eV, counted as 12.9 sites/nm² (in place of one Ti, 0.0 Å from site 8, with like sites only 2.88 Å apart, 12 neighbours at 2.87–3.02 Å and the next at 4.13)\n    +0.01 eV, counted as 25.8 sites/nm² (in place of one Ti, 0.0 Å from site 8, with like sites only 2.86 Å apart, 12 neighbours at 2.89–2.98 Å and the next at 4.14)\n    Sites set aside, since the metal stayed rebuilt in the potential once the solute was gone: 1.\n  Σ7(0001) twist, clean 0.39 J/m² at 0 K:\n    -0.49 eV, counted as 11.5 sites/nm² (in place of one Ti, 0.1 Å from site 3, with like sites only 2.95 Å apart, 12 neighbours at 2.85–3.05 Å and the next at 4.05)\n    -0.43 eV, counted as 11.5 sites/nm² (in place of one Ti, 0.2 Å from site 2, with like sites only 2.93 Å apart, 12 neighbours at 2.86–3.05 Å and the next at 4.02)\n    -0.12 eV, counted as 19.1 sites/nm² (in place of one Ti, 0.0 Å from site 7, with like sites only 2.86 Å apart, 12 neighbours at 2.95–2.99 Å and the next at 4.13)\nTo the three boundaries together, at 600 K and a quarter of a monolayer, the free energy of segregation is -0.36 eV. It would be -0.41 without the vibrations and thermal expansion, which are the learned potential's, on the structures that it relaxed.\nThe isotherm gives every solute a lone atom's energy, even on neighbouring sites. If only every second one could fill where like sites are marked as close, and no site but those listed, the free energy would be -0.31 eV.", "cells": [{"cell": "clean grain", "k_mesh": [5, 5, 4], "energy_eV": -240419.26746947475, "stress_GPa": [[-0.0823, -0.0, 0.0], [-0.0, -0.0823, 0.0], [0.0, 0.0, -0.0944]], "total_site_moment_bohr_magnetons": 0.0, "start_made_by": "the ideal lattice", "start_angstrom": {"symbols": ["Ti", "Ti", "Ti", "Ti", "Ti", "Ti", "Ti", "Ti", "Ti", "Ti", "Ti", "Ti", "Ti", "Ti", "Ti", "Ti", "Ti", "Ti", "Ti", "Ti", "Ti", "Ti", "Ti", "Ti", "Ti", "Ti", "Ti", "Ti", "Ti", "Ti", "Ti", "Ti", "Ti", "Ti", "Ti", "Ti", "Ti", "Ti", "Ti", "Ti", "Ti", "Ti", "Ti", "Ti", "Ti", "Ti", "Ti", "Ti", "Ti", "Ti", "Ti", "Ti", "Ti", "Ti", "Ti", "Ti", "Ti", "Ti", "Ti", "Ti", "Ti", "Ti", "Ti", "Ti", "Ti", "Ti", "Ti", "Ti", "Ti", "Ti", "Ti", "Ti", "Ti", "Ti", "Ti", "Ti", "Ti", "Ti", "Ti", "Ti", "Ti", "Ti", "Ti", "Ti", "Ti", "Ti", "Ti", "Ti", "Ti", "Ti", "Ti", "Ti", "Ti", "Ti", "Ti", "Ti"], "cell": [[11.7404, 0.0, 0.0], [-5.8702, 10.167485, 0.0], [0.0, 0.0, 13.9107]], "positions": [[0.0, 0.0, 0.0], [0.0, 1.694581, 2.31845], [0.0, 0.0, 4.6369], [0.0, 1.694581, 6.95535], [0.0, 0.0, 9.2738], [0.0, 1.694581, 11.59225], [-1.46755, 2.541871, 0.0], [-1.46755, 4.236452, 2.31845], [-1.46755, 2.541871, 4.6369], [-1.46755, 4.236452, 6.95535], [-1.46755, 2.541871, 9.2738], [-1.46755, 4.236452, 11.59225], [-2.9351, 5.083742, 0.0], [-2.9351, 6.778323, 2.31845], [-2.9351, 5.083742, 4.6369], [-2.9351, 6.778323, 6.95535], [-2.9351, 5.083742, 9.2738], [-2.9351, 6.778323, 11.59225], [-4.40265, 7.625613, 0.0], [-4.40265, 9.320194, 2.31845], [-4.40265, 7.625613, 4.6369], [-4.40265, 9.320194, 6.95535], [-4.40265, 7.625613, 9.2738], [-4.40265, 9.320194, 11.59225], [2.9351, 0.0, 0.0], [2.9351, 1.694581, 2.31845], [2.9351, 0.0, 4.6369], [2.9351, 1.694581, 6.95535], [2.9351, 0.0, 9.2738], [2.9351, 1.694581, 11.59225], [1.46755, 2.541871, 0.0], [1.46755, 4.236452, 2.31845], [1.46755, 2.541871, 4.6369], [1.46755, 4.236452, 6.95535], [1.46755, 2.541871, 9.2738], [1.46755, 4.236452, 11.59225], [0.0, 5.083742, 0.0], [0.0, 6.778323, 2.31845], [0.0, 5.083742, 4.6369], [0.0, 6.778323, 6.95535], [0.0, 5.083742, 9.2738], [0.0, 6.778323, 11.59225], [-1.46755, 7.625613, 0.0], [-1.46755, 9.320194, 2.31845], [-1.46755, 7.625613, 4.6369], [-1.46755, 9.320194, 6.95535], [-1.46755, 7.625613, 9.2738], [-1.46755, 9.320194, 11.59225], [5.8702, 0.0, 0.0], [5.8702, 1.694581, 2.31845], [5.8702, 0.0, 4.6369], [5.8702, 1.694581, 6.95535], [5.8702, 0.0, 9.2738], [5.8702, 1.694581, 11.59225], [4.40265, 2.541871, 0.0], [4.40265, 4.236452, 2.31845], [4.40265, 2.541871, 4.6369], [4.40265, 4.236452, 6.95535], [4.40265, 2.541871, 9.2738], [4.40265, 4.236452, 11.59225], [2.9351, 5.083742, 0.0], [2.9351, 6.778323, 2.31845], [2.9351, 5.083742, 4.6369], [2.9351, 6.778323, 6.95535], [2.9351, 5.083742, 9.2738], [2.9351, 6.778323, 11.59225], [1.46755, 7.625613, 0.0], [1.46755, 9.320194, 2.31845], [1.46755, 7.625613, 4.6369], [1.46755, 9.320194, 6.95535], [1.46755, 7.625613, 9.2738], [1.46755, 9.320194, 11.59225], [8.8053, 0.0, 0.0], [8.8053, 1.694581, 2.31845], [8.8053, 0.0, 4.6369], [8.8053, 1.694581, 6.95535], [8.8053, 0.0, 9.2738], [8.8053, 1.694581, 11.59225], [7.33775, 2.541871, 0.0], [7.33775, 4.236452, 2.31845], [7.33775, 2.541871, 4.6369], [7.33775, 4.236452, 6.95535], [7.33775, 2.541871, 9.2738], [7.33775, 4.236452, 11.59225], [5.8702, 5.083742, 0.0], [5.8702, 6.778323, 2.31845], [5.8702, 5.083742, 4.6369], [5.8702, 6.778323, 6.95535], [5.8702, 5.083742, 9.2738], [5.8702, 6.778323, 11.59225], [4.40265, 7.625613, 0.0], [4.40265, 9.320194, 2.31845], [4.40265, 7.625613, 4.6369], [4.40265, 9.320194, 6.95535], [4.40265, 7.625613, 9.2738], [4.40265, 9.320194, 11.59225]]}, "relaxed_by_dft_angstrom": {"symbols": ["Ti", "Ti", "Ti", "Ti", "Ti", "Ti", "Ti", "Ti", "Ti", "Ti", "Ti", "Ti", "Ti", "Ti", "Ti", "Ti", "Ti", "Ti", "Ti", "Ti", "Ti", "Ti", "Ti", "Ti", "Ti", "Ti", "Ti", "Ti", "Ti", "Ti", "Ti", "Ti", "Ti", "Ti", "Ti", "Ti", "Ti", "Ti", "Ti", "Ti", "Ti", "Ti", "Ti", "Ti", "Ti", "Ti", "Ti", "Ti", "Ti", "Ti", "Ti", "Ti", "Ti", "Ti", "Ti", "Ti", "Ti", "Ti", "Ti", "Ti", "Ti", "Ti", "Ti", "Ti", "Ti", "Ti", "Ti", "Ti", "Ti", "Ti", "Ti", "Ti", "Ti", "Ti", "Ti", "Ti", "Ti", "Ti", "Ti", "Ti", "Ti", "Ti", "Ti", "Ti", "Ti", "Ti", "Ti", "Ti", "Ti", "Ti", "Ti", "Ti", "Ti", "Ti", "Ti", "Ti"], "cell": [[11.7404, 0.0, 0.0], [-5.8702, 10.167485, 0.0], [0.0, 0.0, 13.9107]], "positions": [[-0.0, -0.0, -0.0], [0.0, 1.694581, 2.31845], [-0.0, -0.0, 4.6369], [0.0, 1.694581, 6.95535], [-0.0, -0.0, 9.2738], [0.0, 1.694581, 11.59225], [-1.46755, 2.541871, -0.0], [-1.46755, 4.236452, 2.31845], [-1.46755, 2.541871, 4.6369], [-1.46755, 4.236452, 6.95535], [-1.46755, 2.541871, 9.2738], [-1.46755, 4.236452, 11.59225], [-2.9351, 5.083742, -0.0], [-2.9351, 6.778323, 2.31845], [-2.9351, 5.083742, 4.6369], [-2.9351, 6.778323, 6.95535], [-2.9351, 5.083742, 9.2738], [-2.9351, 6.778323, 11.59225], [-4.40265, 7.625613, -0.0], [-4.40265, 9.320194, 2.31845], [-4.40265, 7.625613, 4.6369], [-4.40265, 9.320194, 6.95535], [-4.40265, 7.625613, 9.2738], [-4.40265, 9.320194, 11.59225], [2.9351, -0.0, -0.0], [2.9351, 1.694581, 2.31845], [2.9351, -0.0, 4.6369], [2.9351, 1.694581, 6.95535], [2.9351, -0.0, 9.2738], [2.9351, 1.694581, 11.59225], [1.46755, 2.541871, -0.0], [1.46755, 4.236452, 2.31845], [1.46755, 2.541871, 4.6369], [1.46755, 4.236452, 6.95535], [1.46755, 2.541871, 9.2738], [1.46755, 4.236452, 11.59225], [-0.0, 5.083742, -0.0], [-0.0, 6.778323, 2.31845], [-0.0, 5.083742, 4.6369], [-0.0, 6.778323, 6.95535], [-0.0, 5.083742, 9.2738], [-0.0, 6.778323, 11.59225], [-1.46755, 7.625613, -0.0], [-1.46755, 9.320194, 2.31845], [-1.46755, 7.625613, 4.6369], [-1.46755, 9.320194, 6.95535], [-1.46755, 7.625613, 9.2738], [-1.46755, 9.320194, 11.59225], [5.8702, -0.0, -0.0], [5.8702, 1.694581, 2.31845], [5.8702, -0.0, 4.6369], [5.8702, 1.694581, 6.95535], [5.8702, -0.0, 9.2738], [5.8702, 1.694581, 11.59225], [4.40265, 2.541871, -0.0], [4.40265, 4.236452, 2.31845], [4.40265, 2.541871, 4.6369], [4.40265, 4.236452, 6.95535], [4.40265, 2.541871, 9.2738], [4.40265, 4.236452, 11.59225], [2.9351, 5.083742, -0.0], [2.9351, 6.778323, 2.31845], [2.9351, 5.083742, 4.6369], [2.9351, 6.778323, 6.95535], [2.9351, 5.083742, 9.2738], [2.9351, 6.778323, 11.59225], [1.46755, 7.625613, -0.0], [1.46755, 9.320194, 2.31845], [1.46755, 7.625613, 4.6369], [1.46755, 9.320194, 6.95535], [1.46755, 7.625613, 9.2738], [1.46755, 9.320194, 11.59225], [8.8053, -0.0, -0.0], [8.8053, 1.694581, 2.31845], [8.8053, -0.0, 4.6369], [8.8053, 1.694581, 6.95535], [8.8053, -0.0, 9.2738], [8.8053, 1.694581, 11.59225], [7.33775, 2.541871, -0.0], [7.33775, 4.236452, 2.31845], [7.33775, 2.541871, 4.6369], [7.33775, 4.236452, 6.95535], [7.33775, 2.541871, 9.2738], [7.33775, 4.236452, 11.59225], [5.8702, 5.083742, -0.0], [5.8702, 6.778323, 2.31845], [5.8702, 5.083742, 4.6369], [5.8702, 6.778323, 6.95535], [5.8702, 5.083742, 9.2738], [5.8702, 6.778323, 11.59225], [4.40265, 7.625613, -0.0], [4.40265, 9.320194, 2.31845], [4.40265, 7.625613, 4.6369], [4.40265, 9.320194, 6.95535], [4.40265, 7.625613, 9.2738], [4.40265, 9.320194, 11.59225]]}}, {"cell": "grain with one Pb", "site": "in place of one Ti, 12 neighbours at 2.94–2.97 Å and the next at 4.16", "energy_from_the_grain_eV": 0.0, "k_mesh": [5, 5, 4], "energy_eV": -249835.89282850758, "stress_GPa": [[-0.3997, -0.0, -0.0], [-0.0, -0.3997, -0.0], [-0.0, -0.0, -0.7361]], "total_site_moment_bohr_magnetons": 0.0, "start_made_by": "relaxation in the learned potential PET-MAD", "start_angstrom": {"symbols": ["Pb", "Ti", "Ti", "Ti", "Ti", "Ti", "Ti", "Ti", "Ti", "Ti", "Ti", "Ti", "Ti", "Ti", "Ti", "Ti", "Ti", "Ti", "Ti", "Ti", "Ti", "Ti", "Ti", "Ti", "Ti", "Ti", "Ti", "Ti", "Ti", "Ti", "Ti", "Ti", "Ti", "Ti", "Ti", "Ti", "Ti", "Ti", "Ti", "Ti", "Ti", "Ti", "Ti", "Ti", "Ti", "Ti", "Ti", "Ti", "Ti", "Ti", "Ti", "Ti", "Ti", "Ti", "Ti", "Ti", "Ti", "Ti", "Ti", "Ti", "Ti", "Ti", "Ti", "Ti", "Ti", "Ti", "Ti", "Ti", "Ti", "Ti", "Ti", "Ti", "Ti", "Ti", "Ti", "Ti", "Ti", "Ti", "Ti", "Ti", "Ti", "Ti", "Ti", "Ti", "Ti", "Ti", "Ti", "Ti", "Ti", "Ti", "Ti", "Ti", "Ti", "Ti", "Ti", "Ti"], "cell": [[11.7404, 0.0, 0.0], [-5.8702, 10.167485, 0.0], [0.0, 0.0, 13.9107]], "positions": [[0.000944, 0.003896, 0.004883], [0.000944, 1.725545, 2.370907], [0.000944, 0.003896, 4.619705], [0.000944, 1.692428, 6.960233], [0.000944, 0.003896, 9.300762], [0.000944, 1.725545, 11.549559], [-1.523181, 2.55976, 0.004883], [-1.4674, 4.233699, 2.326712], [-1.46462, 2.548905, 4.653633], [-1.462506, 4.24525, 6.960233], [-1.46462, 2.548905, 9.266834], [-1.4674, 4.233699, 11.593754], [-2.916941, 5.097578, 0.004883], [-2.940311, 6.784856, 2.326712], [-2.938457, 5.085156, 4.642127], [-2.927861, 6.783319, 6.960233], [-2.938457, 5.085156, 9.278339], [-2.940311, 6.784856, 11.593754], [-4.417876, 7.573518, 0.004883], [-4.378265, 9.310557, 2.370907], [-4.397996, 7.629661, 4.653633], [-4.406945, 9.327115, 6.960233], [-4.397996, 7.629661, 9.266834], [-4.378265, 9.310557, 11.549559], [2.97645, 0.045896, 0.004883], [2.957814, 1.711046, 2.353918], [2.937768, 0.000608, 4.653633], [2.939967, 1.700742, 6.960233], [2.937768, 0.000608, 9.266834], [2.957814, 1.711046, 11.566548], [1.525069, 2.55976, 0.004883], [1.469288, 4.233699, 2.326712], [1.466508, 2.548905, 4.653633], [1.464394, 4.24525, 6.960233], [1.466508, 2.548905, 9.266834], [1.469288, 4.233699, 11.593754], [0.000944, 5.055998, 0.004883], [0.000944, 6.782219, 2.305276], [0.000944, 5.090075, 4.637131], [0.000944, 6.782219, 6.960233], [0.000944, 5.090075, 9.283335], [0.000944, 6.782219, 11.61519], [-1.494008, 7.64533, 0.004883], [-1.471967, 9.328103, 2.326712], [-1.464496, 7.628292, 4.637131], [-1.464411, 9.318089, 6.960233], [-1.464496, 7.628292, 9.283335], [-1.471967, 9.328103, 11.593754], [5.871144, -0.015982, 0.004883], [5.871144, 1.698337, 2.317553], [5.871144, 0.008862, 4.642127], [5.871144, 1.694775, 6.960233], [5.871144, 0.008862, 9.278339], [5.871144, 1.698337, 11.602913], [4.397249, 2.542104, 0.004883], [4.403473, 4.240418, 2.317553], [4.411159, 2.550135, 4.648814], [4.400388, 4.242199, 6.960233], [4.411159, 2.550135, 9.271652], [4.403473, 4.240418, 11.602913], [2.918829, 5.097578, 0.004883], [2.942199, 6.784856, 2.326712], [2.940345, 5.085156, 4.642127], [2.929749, 6.783319, 6.960233], [2.940345, 5.085156, 9.278339], [2.942199, 6.784856, 11.593754], [1.495896, 7.64533, 0.004883], [1.473855, 9.328103, 2.326712], [1.466384, 7.628292, 4.637131], [1.466299, 9.318089, 6.960233], [1.466384, 7.628292, 9.283335], [1.473855, 9.328103, 11.593754], [8.765838, 0.045896, 0.004883], [8.784474, 1.711046, 2.353918], [8.80452, 0.000608, 4.653633], [8.802321, 1.700742, 6.960233], [8.80452, 0.000608, 9.266834], [8.784474, 1.711046, 11.566548], [7.345039, 2.542104, 0.004883], [7.338815, 4.240418, 2.317553], [7.331129, 2.550135, 4.648814], [7.3419, 4.242199, 6.960233], [7.331129, 2.550135, 9.271652], [7.338815, 4.240418, 11.602913], [5.871144, 5.094965, 0.004883], [5.871144, 6.757081, 2.353918], [5.871144, 5.078903, 4.648814], [5.871144, 6.777689, 6.960233], [5.871144, 5.078903, 9.271652], [5.871144, 6.757081, 11.566548], [4.419764, 7.573518, 0.004883], [4.380153, 9.310557, 2.370907], [4.399884, 7.629661, 4.653633], [4.408833, 9.327115, 6.960233], [4.399884, 7.629661, 9.266834], [4.380153, 9.310557, 11.549559]]}, "relaxed_by_dft_angstrom": {"symbols": ["Pb", "Ti", "Ti", "Ti", "Ti", "Ti", "Ti", "Ti", "Ti", "Ti", "Ti", "Ti", "Ti", "Ti", "Ti", "Ti", "Ti", "Ti", "Ti", "Ti", "Ti", "Ti", "Ti", "Ti", "Ti", "Ti", "Ti", "Ti", "Ti", "Ti", "Ti", "Ti", "Ti", "Ti", "Ti", "Ti", "Ti", "Ti", "Ti", "Ti", "Ti", "Ti", "Ti", "Ti", "Ti", "Ti", "Ti", "Ti", "Ti", "Ti", "Ti", "Ti", "Ti", "Ti", "Ti", "Ti", "Ti", "Ti", "Ti", "Ti", "Ti", "Ti", "Ti", "Ti", "Ti", "Ti", "Ti", "Ti", "Ti", "Ti", "Ti", "Ti", "Ti", "Ti", "Ti", "Ti", "Ti", "Ti", "Ti", "Ti", "Ti", "Ti", "Ti", "Ti", "Ti", "Ti", "Ti", "Ti", "Ti", "Ti", "Ti", "Ti", "Ti", "Ti", "Ti", "Ti"], "cell": [[11.7404, 0.0, 0.0], [-5.8702, 10.167485, 0.0], [0.0, 0.0, 13.9107]], "positions": [[0.000944, 0.003896, 0.004883], [0.000944, 1.728263, 2.380319], [0.000944, 0.003896, 4.610631], [0.000944, 1.68661, 6.960233], [0.000944, 0.003896, 9.309835], [0.000944, 1.728263, 11.540147], [-1.504808, 2.559554, 0.004883], [-1.47333, 4.234199, 2.334082], [-1.465732, 2.547617, 4.654042], [-1.463019, 4.246003, 6.960233], [-1.465732, 2.547617, 9.266424], [-1.47333, 4.234199, 11.586384], [-2.925806, 5.092459, 0.004883], [-2.942844, 6.779471, 2.334082], [-2.938456, 5.085156, 4.646167], [-2.927466, 6.782499, 6.960233], [-2.938456, 5.085156, 9.274299], [-2.942844, 6.779471, 11.586384], [-4.408868, 7.589532, 0.004883], [-4.375911, 9.309198, 2.380319], [-4.399667, 7.629342, 4.654042], [-4.411984, 9.330024, 6.960233], [-4.399667, 7.629342, 9.266424], [-4.375911, 9.309198, 11.540147], [2.967085, 0.030087, 0.004883], [2.972257, 1.719385, 2.360676], [2.937209, 0.002215, 4.654042], [2.93742, 1.699272, 6.960233], [2.937209, 0.002215, 9.266424], [2.972257, 1.719385, 11.55979], [1.506696, 2.559554, 0.004883], [1.475218, 4.234199, 2.334082], [1.46762, 2.547617, 4.654042], [1.464907, 4.246003, 6.960233], [1.46762, 2.547617, 9.266424], [1.475218, 4.234199, 11.586384], [0.000944, 5.071987, 0.004883], [0.000944, 6.782219, 2.306731], [0.000944, 5.091972, 4.635663], [0.000944, 6.782219, 6.960233], [0.000944, 5.091972, 9.284803], [0.000944, 6.782219, 11.613735], [-1.480161, 7.637336, 0.004883], [-1.468569, 9.332989, 2.334082], [-1.462853, 7.627343, 4.635663], [-1.463503, 9.318157, 6.960233], [-1.462853, 7.627343, 9.284803], [-1.468569, 9.332989, 11.586384], [5.871144, -0.005745, 0.004883], [5.871144, 1.708002, 2.324756], [5.871144, 0.008861, 4.646167], [5.871144, 1.693499, 6.960233], [5.871144, 0.008861, 9.274299], [5.871144, 1.708002, 11.59571], [4.415429, 2.5526, 0.004883], [4.411843, 4.235586, 2.324756], [4.409585, 2.549226, 4.654669], [4.399283, 4.242837, 6.960233], [4.409585, 2.549226, 9.265797], [4.411843, 4.235586, 11.59571], [2.927694, 5.092459, 0.004883], [2.944732, 6.779471, 2.334082], [2.940344, 5.085156, 4.646167], [2.929354, 6.782499, 6.960233], [2.940344, 5.085156, 9.274299], [2.944732, 6.779471, 11.586384], [1.482049, 7.637336, 0.004883], [1.470457, 9.332989, 2.334082], [1.464741, 7.627343, 4.635663], [1.465391, 9.318157, 6.960233], [1.464741, 7.627343, 9.284803], [1.470457, 9.332989, 11.586384], [8.775203, 0.030087, 0.004883], [8.770031, 1.719385, 2.360676], [8.805079, 0.002215, 4.654042], [8.804868, 1.699272, 6.960233], [8.805079, 0.002215, 9.266424], [8.770031, 1.719385, 11.55979], [7.326859, 2.5526, 0.004883], [7.330445, 4.235586, 2.324756], [7.332703, 2.549226, 4.654669], [7.343005, 4.242837, 6.960233], [7.332703, 2.549226, 9.265797], [7.330445, 4.235586, 11.59571], [5.871144, 5.073973, 0.004883], [5.871144, 6.740404, 2.360676], [5.871144, 5.080721, 4.654669], [5.871144, 6.78063, 6.960233], [5.871144, 5.080721, 9.265797], [5.871144, 6.740404, 11.55979], [4.410756, 7.589532, 0.004883], [4.377799, 9.309198, 2.380319], [4.401555, 7.629342, 4.654042], [4.413872, 9.330024, 6.960233], [4.401555, 7.629342, 9.266424], [4.377799, 9.309198, 11.540147]]}}, {"cell": "clean Σ13(31-40) tilt boundary", "k_mesh": [4, 3, 2], "energy_eV": -280478.9120762817, "stress_GPa": [[-3.136, -0.0759, -0.1435], [-0.0759, -0.3206, -0.0244], [-0.1435, -0.0244, -0.8672]], "total_site_moment_bohr_magnetons": 0.0, "start_made_by": "relaxation in the learned potential PET-MAD", "start_angstrom": {"symbols": ["Ti", "Ti", "Ti", "Ti", "Ti", "Ti", "Ti", "Ti", "Ti", "Ti", "Ti", "Ti", "Ti", "Ti", "Ti", "Ti", "Ti", "Ti", "Ti", "Ti", "Ti", "Ti", "Ti", "Ti", "Ti", "Ti", "Ti", "Ti", "Ti", "Ti", "Ti", "Ti", "Ti", "Ti", "Ti", "Ti", "Ti", "Ti", "Ti", "Ti", "Ti", "Ti", "Ti", "Ti", "Ti", "Ti", "Ti", "Ti", "Ti", "Ti", "Ti", "Ti", "Ti", "Ti", "Ti", "Ti", "Ti", "Ti", "Ti", "Ti", "Ti", "Ti", "Ti", "Ti", "Ti", "Ti", "Ti", "Ti", "Ti", "Ti", "Ti", "Ti", "Ti", "Ti", "Ti", "Ti", "Ti", "Ti", "Ti", "Ti", "Ti", "Ti", "Ti", "Ti", "Ti", "Ti", "Ti", "Ti", "Ti", "Ti", "Ti", "Ti", "Ti", "Ti", "Ti", "Ti", "Ti", "Ti", "Ti", "Ti", "Ti", "Ti", "Ti", "Ti", "Ti", "Ti", "Ti", "Ti", "Ti", "Ti", "Ti", "Ti"], "cell": [[9.2738, 0.0, 0.0], [0.0, 10.582654, 0.0], [2.086605, -4.938572, 19.524311]], "positions": [[8.28454, 0.054344, 15.128377], [10.50137, 6.194177, 14.885966], [7.538523, 2.852863, 15.818952], [10.363365, -1.494287, 15.483573], [8.005874, 5.680644, 16.382661], [10.213457, 1.228113, 16.4364], [7.984972, -2.030272, 17.153544], [10.044853, 4.093215, 16.814181], [7.900077, 0.761094, 18.014877], [10.309619, -3.689929, 17.655989], [7.80404, 3.67524, 18.53224], [10.24223, -0.876169, 18.376243], [7.956606, -4.107916, 19.294708], [10.191912, 2.090138, 19.084585], [1.199149, 3.616692, 0.462917], [3.434455, 9.814746, 0.252795], [1.148831, 6.582999, 1.17126], [3.587021, 2.03159, 1.015263], [1.081442, 9.396759, 1.891513], [3.490984, 4.945736, 1.532626], [1.346208, 1.613615, 2.733321], [3.40609, 7.737102, 2.393959], [1.177604, 4.478717, 3.111103], [3.385187, 0.026186, 3.164842], [1.027696, 7.201117, 4.06393], [3.852539, 2.853967, 3.72855], [0.889691, -0.487348, 4.661536], [3.106521, 5.652486, 4.419126], [9.22433, 2.667513, 14.161333], [3.19349, -2.632634, 14.402546], [8.777668, 5.357126, 13.477312], [1.925109, 0.89383, 13.749151], [9.54044, -2.452385, 12.815077], [2.073404, 3.833525, 13.125368], [9.078475, 0.382243, 12.218897], [2.203842, 6.518549, 12.106542], [9.113709, 3.333952, 11.418415], [2.378839, -1.214925, 11.834881], [9.151986, 6.068601, 10.530876], [2.144233, 1.670867, 11.042547], [9.231581, -1.655996, 10.125378], [2.240914, 4.457767, 10.149531], [9.150147, 1.249063, 9.397972], [2.15948, 7.362826, 9.422124], [9.246828, 4.035963, 8.504955], [2.239075, -0.361771, 9.016626], [9.012222, 6.921755, 7.712621], [2.277352, 2.372878, 8.129088], [9.187219, -0.811719, 7.44096], [2.312587, 5.324586, 7.328606], [9.317657, 1.873305, 6.422135], [1.850622, 8.159215, 6.732426], [9.465952, 4.813, 5.798351], [2.613393, 0.349703, 6.07019], [8.197571, 8.339464, 5.144956], [2.166732, 3.039317, 5.38617], [3.64764, 0.054344, 15.128377], [5.86447, 6.194177, 14.885966], [2.901623, 2.852863, 15.818952], [5.726465, -1.494287, 15.483573], [3.368974, 5.680644, 16.382661], [5.576557, 1.228113, 16.4364], [3.348072, -2.030272, 17.153544], [5.407953, 4.093215, 16.814181], [3.263177, 0.761094, 18.014877], [5.672719, -3.689929, 17.655989], [3.16714, 3.67524, 18.53224], [5.60533, -0.876169, 18.376243], [3.319706, -4.107916, 19.294708], [5.555012, 2.090138, 19.084585], [5.836049, 3.616692, 0.462917], [8.071355, 9.814746, 0.252795], [5.785731, 6.582999, 1.17126], [8.223921, 2.03159, 1.015263], [5.718342, 9.396759, 1.891513], [8.127884, 4.945736, 1.532626], [5.983108, 1.613615, 2.733321], [8.04299, 7.737102, 2.393959], [5.814504, 4.478717, 3.111103], [8.022087, 0.026186, 3.164842], [5.664596, 7.201117, 4.06393], [8.489439, 2.853967, 3.72855], [5.526591, -0.487348, 4.661536], [7.743421, 5.652486, 4.419126], [4.58743, 2.667513, 14.161333], [7.83039, -2.632634, 14.402546], [4.140768, 5.357126, 13.477312], [6.562009, 0.89383, 13.749151], [4.90354, -2.452385, 12.815077], [6.710304, 3.833525, 13.125368], [4.441575, 0.382243, 12.218897], [6.840742, 6.518549, 12.106542], [4.476809, 3.333952, 11.418415], [7.015739, -1.214925, 11.834881], [4.515086, 6.068601, 10.530876], [6.781133, 1.670867, 11.042547], [4.594681, -1.655996, 10.125378], [6.877814, 4.457767, 10.149531], [4.513247, 1.249063, 9.397972], [6.79638, 7.362826, 9.422124], [4.609928, 4.035963, 8.504955], [6.875975, -0.361771, 9.016626], [4.375322, 6.921755, 7.712621], [6.914252, 2.372878, 8.129088], [4.550319, -0.811719, 7.44096], [6.949487, 5.324586, 7.328606], [4.680757, 1.873305, 6.422135], [6.487522, 8.159215, 6.732426], [4.829052, 4.813, 5.798351], [7.250293, 0.349703, 6.07019], [3.560671, 8.339464, 5.144956], [6.803632, 3.039317, 5.38617]]}, "relaxed_by_dft_angstrom": {"symbols": ["Ti", "Ti", "Ti", "Ti", "Ti", "Ti", "Ti", "Ti", "Ti", "Ti", "Ti", "Ti", "Ti", "Ti", "Ti", "Ti", "Ti", "Ti", "Ti", "Ti", "Ti", "Ti", "Ti", "Ti", "Ti", "Ti", "Ti", "Ti", "Ti", "Ti", "Ti", "Ti", "Ti", "Ti", "Ti", "Ti", "Ti", "Ti", "Ti", "Ti", "Ti", "Ti", "Ti", "Ti", "Ti", "Ti", "Ti", "Ti", "Ti", "Ti", "Ti", "Ti", "Ti", "Ti", "Ti", "Ti", "Ti", "Ti", "Ti", "Ti", "Ti", "Ti", "Ti", "Ti", "Ti", "Ti", "Ti", "Ti", "Ti", "Ti", "Ti", "Ti", "Ti", "Ti", "Ti", "Ti", "Ti", "Ti", "Ti", "Ti", "Ti", "Ti", "Ti", "Ti", "Ti", "Ti", "Ti", "Ti", "Ti", "Ti", "Ti", "Ti", "Ti", "Ti", "Ti", "Ti", "Ti", "Ti", "Ti", "Ti", "Ti", "Ti", "Ti", "Ti", "Ti", "Ti", "Ti", "Ti", "Ti", "Ti", "Ti", "Ti"], "cell": [[9.2738, 0.0, 0.0], [0.0, 10.582654, 0.0], [2.086605, -4.938572, 19.524311]], "positions": [[8.266245, -0.003844, 15.125327], [10.488684, 6.119645, 14.911225], [7.601742, 2.863128, 15.837667], [10.343627, -1.551484, 15.533203], [7.991599, 5.681297, 16.443662], [10.244124, 1.194685, 16.413109], [7.950306, -2.040427, 17.19225], [10.093816, 4.073308, 16.882448], [7.910004, 0.767075, 17.980974], [10.285554, -3.683872, 17.661337], [7.833141, 3.657098, 18.557568], [10.222191, -0.878294, 18.394464], [7.947344, -4.088056, 19.29952], [10.214422, 2.043683, 19.083473], [1.176639, 3.663147, 0.464029], [3.443718, 9.794886, 0.247982], [1.16887, 6.585124, 1.153038], [3.55792, 2.049732, 0.989935], [1.105507, 9.390702, 1.886165], [3.481057, 4.939755, 1.566528], [1.297245, 1.633522, 2.665054], [3.440755, 7.747257, 2.355253], [1.146937, 4.512145, 3.134393], [3.399462, 0.025533, 3.103841], [1.047434, 7.258314, 4.0143], [3.789319, 2.843702, 3.709835], [0.902377, -0.412815, 4.636277], [3.124816, 5.710673, 4.422176], [9.23041, 2.62554, 14.116963], [3.206888, -2.692462, 14.452464], [8.82481, 5.311663, 13.444288], [1.936064, 0.812288, 13.72427], [9.512648, -2.419723, 12.813399], [2.11737, 3.764682, 13.100728], [9.10428, 0.410212, 12.159538], [2.169004, 6.491472, 12.125931], [9.143169, 3.333716, 11.389454], [2.366476, -1.235673, 11.780823], [9.128286, 6.096689, 10.534258], [2.159727, 1.670412, 11.020416], [9.245279, -1.649528, 10.119512], [2.241889, 4.450624, 10.15898], [9.149172, 1.256206, 9.388523], [2.145783, 7.356358, 9.427991], [9.231334, 4.036418, 8.527087], [2.262776, -0.389859, 9.013244], [9.024585, 6.942502, 7.76668], [2.247892, 2.373114, 8.158049], [9.222057, -0.784643, 7.421572], [2.286781, 5.296618, 7.387965], [9.273691, 1.942148, 6.446775], [1.878413, 8.126553, 6.734103], [9.454997, 4.894541, 5.823233], [2.566251, 0.395167, 6.103214], [8.184173, 8.399292, 5.095038], [2.160651, 3.08129, 5.43054], [3.629345, -0.003844, 15.125327], [5.851784, 6.119645, 14.911225], [2.964842, 2.863128, 15.837667], [5.706727, -1.551484, 15.533203], [3.354699, 5.681297, 16.443662], [5.607224, 1.194685, 16.413109], [3.313406, -2.040427, 17.19225], [5.456916, 4.073308, 16.882448], [3.273104, 0.767075, 17.980974], [5.648654, -3.683872, 17.661337], [3.196241, 3.657098, 18.557568], [5.585291, -0.878294, 18.394464], [3.310444, -4.088056, 19.29952], [5.577522, 2.043683, 19.083473], [5.813539, 3.663147, 0.464029], [8.080618, 9.794886, 0.247982], [5.80577, 6.585124, 1.153038], [8.19482, 2.049732, 0.989935], [5.742407, 9.390702, 1.886165], [8.117957, 4.939755, 1.566528], [5.934145, 1.633522, 2.665054], [8.077655, 7.747257, 2.355253], [5.783837, 4.512145, 3.134393], [8.036362, 0.025533, 3.103841], [5.684334, 7.258314, 4.0143], [8.426219, 2.843702, 3.709835], [5.539277, -0.412815, 4.636277], [7.761716, 5.710673, 4.422176], [4.59351, 2.62554, 14.116963], [7.843788, -2.692462, 14.452464], [4.18791, 5.311663, 13.444288], [6.572964, 0.812288, 13.72427], [4.875748, -2.419723, 12.813399], [6.75427, 3.764682, 13.100728], [4.46738, 0.410212, 12.159538], [6.805904, 6.491472, 12.125931], [4.506269, 3.333716, 11.389454], [7.003376, -1.235673, 11.780823], [4.491386, 6.096689, 10.534258], [6.796627, 1.670412, 11.020416], [4.608379, -1.649528, 10.119512], [6.878789, 4.450624, 10.15898], [4.512272, 1.256206, 9.388523], [6.782683, 7.356358, 9.427991], [4.594434, 4.036418, 8.527087], [6.899676, -0.389859, 9.013244], [4.387685, 6.942502, 7.76668], [6.884792, 2.373114, 8.158049], [4.585157, -0.784643, 7.421572], [6.923681, 5.296618, 7.387965], [4.636791, 1.942148, 6.446775], [6.515313, 8.126553, 6.734103], [4.818097, 4.894541, 5.823233], [7.203151, 0.395167, 6.103214], [3.547273, 8.399292, 5.095038], [6.797551, 3.08129, 5.43054]]}}, {"cell": "Σ13(31-40) tilt boundary with one Pb", "site": "in place of one Ti, 0.0 Å from site 17, 12 neighbours at 2.80–3.06 Å and the next at 4.09", "energy_from_the_grain_eV": -0.077, "k_mesh": [4, 3, 2], "energy_eV": -289895.61447641393, "stress_GPa": [[-3.604, -0.0017, -0.3014], [-0.0017, -0.6192, -0.0338], [-0.3014, -0.0338, -1.2884]], "total_site_moment_bohr_magnetons": 0.0, "start_made_by": "relaxation in the learned potential PET-MAD", "start_angstrom": {"symbols": ["Ti", "Ti", "Ti", "Ti", "Pb", "Ti", "Ti", "Ti", "Ti", "Ti", "Ti", "Ti", "Ti", "Ti", "Ti", "Ti", "Ti", "Ti", "Ti", "Ti", "Ti", "Ti", "Ti", "Ti", "Ti", "Ti", "Ti", "Ti", "Ti", "Ti", "Ti", "Ti", "Ti", "Ti", "Ti", "Ti", "Ti", "Ti", "Ti", "Ti", "Ti", "Ti", "Ti", "Ti", "Ti", "Ti", "Ti", "Ti", "Ti", "Ti", "Ti", "Ti", "Ti", "Ti", "Ti", "Ti", "Ti", "Ti", "Ti", "Ti", "Ti", "Ti", "Ti", "Ti", "Ti", "Ti", "Ti", "Ti", "Ti", "Ti", "Ti", "Ti", "Ti", "Ti", "Ti", "Ti", "Ti", "Ti", "Ti", "Ti", "Ti", "Ti", "Ti", "Ti", "Ti", "Ti", "Ti", "Ti", "Ti", "Ti", "Ti", "Ti", "Ti", "Ti", "Ti", "Ti", "Ti", "Ti", "Ti", "Ti", "Ti", "Ti", "Ti", "Ti", "Ti", "Ti", "Ti", "Ti", "Ti", "Ti", "Ti", "Ti"], "cell": [[9.2738, 0.0, 0.0], [0.0, 10.582654, 0.0], [2.086605, -4.938572, 19.524311]], "positions": [[8.266513, 0.018572, 15.126076], [10.504914, 6.118448, 14.911178], [7.667041, 2.882988, 15.781625], [10.355017, -1.521564, 15.51917], [7.974847, 5.755843, 16.476193], [10.243991, 1.230461, 16.404037], [7.946993, -1.950175, 17.18641], [10.219195, 4.076857, 17.025513], [7.920505, 0.811529, 17.986159], [10.336318, -3.639233, 17.724282], [7.879447, 3.663206, 18.628261], [10.228746, -0.851348, 18.386098], [7.964307, -4.104817, 19.366649], [10.241623, 2.06043, 19.109216], [1.183766, 3.663811, 0.445313], [3.462611, 9.815823, 0.283241], [1.186734, 6.572565, 1.167571], [3.564527, 2.064141, 1.000955], [1.133522, 9.367449, 1.93227], [3.493702, 4.942083, 1.5712], [1.300272, 1.621102, 2.672701], [3.455023, 7.739115, 2.371573], [1.157994, 4.4936, 3.131653], [3.415042, 0.033951, 3.124215], [1.053856, 7.235279, 4.032379], [3.800492, 2.84407, 3.720921], [0.911764, -0.423527, 4.65266], [3.136359, 5.701211, 4.42494], [9.210841, 2.566087, 14.050089], [3.195869, -2.681651, 14.444776], [8.76223, 5.290321, 13.457059], [1.942382, 0.811877, 13.706902], [9.496221, -2.449549, 12.829335], [2.092281, 3.769883, 13.092473], [9.102959, 0.372665, 12.153737], [2.138084, 6.477212, 12.128674], [9.137445, 3.325766, 11.359194], [2.347831, -1.240311, 11.769297], [9.11096, 6.078737, 10.541625], [2.147949, 1.661372, 11.015941], [9.23585, -1.674045, 10.118318], [2.235904, 4.450031, 10.149486], [9.146676, 1.233773, 9.379011], [2.136088, 7.344096, 9.427264], [9.225722, 4.025714, 8.526243], [2.258361, -0.401308, 9.012418], [9.021574, 6.924231, 7.767007], [2.243642, 2.367993, 8.159469], [9.225108, -0.806698, 7.424552], [2.285239, 5.285715, 7.381958], [9.277125, 1.923251, 6.449916], [1.880807, 8.114821, 6.740643], [9.45571, 4.873197, 5.828049], [2.566992, 0.385785, 6.117264], [8.185688, 8.390393, 5.098729], [2.16431, 3.067587, 5.430101], [3.624886, 0.029538, 15.130354], [5.740776, 6.248554, 14.883582], [2.99509, 2.890289, 15.826319], [5.691543, -1.480434, 15.520393], [3.343308, 5.696077, 16.481109], [5.628337, 1.26176, 16.415442], [3.315142, -2.022115, 17.188237], [5.485946, 4.103028, 16.8978], [3.284324, 0.796046, 17.971059], [5.591364, -3.628136, 17.715183], [3.256994, 3.651046, 18.584809], [5.587546, -0.833919, 18.390723], [3.318057, -4.080141, 19.330537], [5.603255, 2.07071, 19.103535], [5.822196, 3.656772, 0.438575], [8.135157, 9.788742, 0.305443], [5.821106, 6.578666, 1.165053], [8.200797, 2.065867, 1.009411], [5.760451, 9.380366, 1.905926], [8.127297, 4.93545, 1.575372], [5.937205, 1.630919, 2.668853], [8.087893, 7.734718, 2.380963], [5.792101, 4.500182, 3.133635], [8.049072, 0.029219, 3.127328], [5.689926, 7.242947, 4.034016], [8.441483, 2.84012, 3.726168], [5.54768, -0.422563, 4.648216], [7.770937, 5.700907, 4.428377], [4.606393, 2.649025, 14.125621], [7.793905, -2.639461, 14.436547], [4.132099, 5.320925, 13.450247], [6.580766, 0.832398, 13.710078], [4.855603, -2.399384, 12.806186], [6.7288, 3.763017, 13.022946], [4.458687, 0.421843, 12.153754], [6.791262, 6.513143, 12.135676], [4.484922, 3.325933, 11.380391], [6.986089, -1.223923, 11.767914], [4.479112, 6.092539, 10.539181], [6.793851, 1.67203, 11.009241], [4.600016, -1.653362, 10.113083], [6.866738, 4.448045, 10.151916], [4.50804, 1.246869, 9.385799], [6.770914, 7.348615, 9.423929], [4.588185, 4.028038, 8.527462], [6.897592, -0.397543, 9.00545], [4.383889, 6.928696, 7.766202], [6.88215, 2.369986, 8.154439], [4.587233, -0.798911, 7.423301], [6.920262, 5.288698, 7.383634], [4.639109, 1.928492, 6.449948], [6.51768, 8.11769, 6.740973], [4.820806, 4.878047, 5.825718], [7.203525, 0.385088, 6.115466], [3.543566, 8.394807, 5.093779], [6.802462, 3.069715, 5.429965]]}, "relaxed_by_dft_angstrom": {"symbols": ["Ti", "Ti", "Ti", "Ti", "Pb", "Ti", "Ti", "Ti", "Ti", "Ti", "Ti", "Ti", "Ti", "Ti", "Ti", "Ti", "Ti", "Ti", "Ti", "Ti", "Ti", "Ti", "Ti", "Ti", "Ti", "Ti", "Ti", "Ti", "Ti", "Ti", "Ti", "Ti", "Ti", "Ti", "Ti", "Ti", "Ti", "Ti", "Ti", "Ti", "Ti", "Ti", "Ti", "Ti", "Ti", "Ti", "Ti", "Ti", "Ti", "Ti", "Ti", "Ti", "Ti", "Ti", "Ti", "Ti", "Ti", "Ti", "Ti", "Ti", "Ti", "Ti", "Ti", "Ti", "Ti", "Ti", "Ti", "Ti", "Ti", "Ti", "Ti", "Ti", "Ti", "Ti", "Ti", "Ti", "Ti", "Ti", "Ti", "Ti", "Ti", "Ti", "Ti", "Ti", "Ti", "Ti", "Ti", "Ti", "Ti", "Ti", "Ti", "Ti", "Ti", "Ti", "Ti", "Ti", "Ti", "Ti", "Ti", "Ti", "Ti", "Ti", "Ti", "Ti", "Ti", "Ti", "Ti", "Ti", "Ti", "Ti", "Ti", "Ti"], "cell": [[9.2738, 0.0, 0.0], [0.0, 10.582654, 0.0], [2.086605, -4.938572, 19.524311]], "positions": [[8.263109, 0.014821, 15.138588], [10.528734, 6.111384, 14.898973], [7.68183, 2.820695, 15.798965], [10.375456, -1.510215, 15.51144], [8.000108, 5.703949, 16.413184], [10.257543, 1.222877, 16.404239], [7.937269, -1.987731, 17.180805], [10.218934, 4.074742, 17.008468], [7.920937, 0.798302, 17.981183], [10.350815, -3.668396, 17.710455], [7.876401, 3.671725, 18.627182], [10.239125, -0.873348, 18.367703], [7.983597, -4.110616, 19.363186], [10.249526, 2.047178, 19.10699], [1.191241, 3.656472, 0.448039], [3.455729, 9.80245, 0.315223], [1.195417, 6.581422, 1.171874], [3.578046, 2.062343, 1.001502], [1.130713, 9.370443, 1.95148], [3.50009, 4.939269, 1.563309], [1.306992, 1.623035, 2.665038], [3.460139, 7.7365, 2.380886], [1.158692, 4.500755, 3.128877], [3.414205, 0.035985, 3.135844], [1.055817, 7.236442, 4.047682], [3.799176, 2.844562, 3.714254], [0.907563, -0.410184, 4.660415], [3.132091, 5.699164, 4.426314], [9.223274, 2.577828, 14.075863], [3.171135, -2.652861, 14.418676], [8.743185, 5.307108, 13.468849], [1.940115, 0.821771, 13.699351], [9.498338, -2.448056, 12.829319], [2.094642, 3.773106, 13.085962], [9.087386, 0.375419, 12.153906], [2.1502, 6.483974, 12.121819], [9.139566, 3.321021, 11.368237], [2.329373, -1.233204, 11.744887], [9.105162, 6.079026, 10.542269], [2.137294, 1.664583, 11.010516], [9.215999, -1.671139, 10.113161], [2.234058, 4.447477, 10.140838], [9.135887, 1.236438, 9.382462], [2.128988, 7.346664, 9.428386], [9.218643, 4.029444, 8.528144], [2.24601, -0.398778, 9.002905], [9.022182, 6.925927, 7.767665], [2.237232, 2.3732, 8.154173], [9.210399, -0.796942, 7.419864], [2.282877, 5.289516, 7.381432], [9.274291, 1.931204, 6.449701], [1.88775, 8.120323, 6.751591], [9.450895, 4.874162, 5.827683], [2.565994, 0.38898, 6.114298], [8.181563, 8.392473, 5.094392], [2.160395, 3.068952, 5.425124], [3.612979, 0.047042, 15.151936], [5.722147, 6.334679, 14.911298], [2.97888, 2.889734, 15.840333], [5.699127, -1.447711, 15.505425], [3.362211, 5.688138, 16.476275], [5.614199, 1.274518, 16.415572], [3.329611, -2.051864, 17.177231], [5.480238, 4.101186, 16.886786], [3.285914, 0.785414, 17.988356], [5.627876, -3.659621, 17.712267], [3.26061, 3.653578, 18.599612], [5.588231, -0.83579, 18.386449], [3.331138, -4.090046, 19.32876], [5.607488, 2.062682, 19.105608], [5.829212, 3.658973, 0.439245], [8.145108, 9.777267, 0.331945], [5.827761, 6.575896, 1.169894], [8.219431, 2.058115, 1.010272], [5.760698, 9.375853, 1.93358], [8.139185, 4.931601, 1.556897], [5.946615, 1.638705, 2.677898], [8.096083, 7.727007, 2.385385], [5.79848, 4.502989, 3.125204], [8.050236, 0.033218, 3.136583], [5.690486, 7.241996, 4.04323], [8.442944, 2.841158, 3.718825], [5.541374, -0.411716, 4.655599], [7.769329, 5.699393, 4.42533], [4.599404, 2.644077, 14.124446], [7.780935, -2.628287, 14.418228], [4.158252, 5.327701, 13.444776], [6.57186, 0.841317, 13.70376], [4.8449, -2.394304, 12.801423], [6.744696, 3.767361, 13.039053], [4.442203, 0.412768, 12.15096], [6.793804, 6.51816, 12.128543], [4.482857, 3.324297, 11.395054], [6.977841, -1.229376, 11.772581], [4.471422, 6.08892, 10.534258], [6.78375, 1.675786, 11.008206], [4.584471, -1.657481, 10.109208], [6.859784, 4.44439, 10.158413], [4.494559, 1.251661, 9.387309], [6.768723, 7.345579, 9.428005], [4.587004, 4.028163, 8.52362], [6.883139, -0.394836, 9.010146], [4.384738, 6.93016, 7.769362], [6.877414, 2.367007, 8.154283], [4.578614, -0.789472, 7.418556], [6.916983, 5.292725, 7.382527], [4.636555, 1.936001, 6.446134], [6.523376, 8.1225, 6.7511], [4.815883, 4.881299, 5.823153], [7.202162, 0.388662, 6.111258], [3.543979, 8.393171, 5.095178], [6.799466, 3.072501, 5.428346]]}}, {"cell": "Σ13(31-40) tilt boundary with one Pb", "site": "in place of one Ti, 0.1 Å from site 14, 12 neighbours at 2.77–3.12 Å and the next at 4.08", "energy_from_the_grain_eV": 0.006, "k_mesh": [4, 3, 2], "energy_eV": -289895.5288544518, "stress_GPa": [[-3.459, -0.1595, -0.138], [-0.1595, -0.7644, -0.021], [-0.138, -0.021, -1.3477]], "total_site_moment_bohr_magnetons": 0.0, "start_made_by": "relaxation in the learned potential PET-MAD", "start_angstrom": {"symbols": ["Ti", "Ti", "Ti", "Ti", "Ti", "Ti", "Ti", "Ti", "Ti", "Ti", "Ti", "Ti", "Ti", "Ti", "Ti", "Ti", "Ti", "Ti", "Ti", "Ti", "Ti", "Ti", "Ti", "Ti", "Ti", "Ti", "Ti", "Ti", "Ti", "Ti", "Ti", "Ti", "Ti", "Pb", "Ti", "Ti", "Ti", "Ti", "Ti", "Ti", "Ti", "Ti", "Ti", "Ti", "Ti", "Ti", "Ti", "Ti", "Ti", "Ti", "Ti", "Ti", "Ti", "Ti", "Ti", "Ti", "Ti", "Ti", "Ti", "Ti", "Ti", "Ti", "Ti", "Ti", "Ti", "Ti", "Ti", "Ti", "Ti", "Ti", "Ti", "Ti", "Ti", "Ti", "Ti", "Ti", "Ti", "Ti", "Ti", "Ti", "Ti", "Ti", "Ti", "Ti", "Ti", "Ti", "Ti", "Ti", "Ti", "Ti", "Ti", "Ti", "Ti", "Ti", "Ti", "Ti", "Ti", "Ti", "Ti", "Ti", "Ti", "Ti", "Ti", "Ti", "Ti", "Ti", "Ti", "Ti", "Ti", "Ti", "Ti", "Ti"], "cell": [[9.2738, 0.0, 0.0], [0.0, 10.582654, 0.0], [2.086605, -4.938572, 19.524311]], "positions": [[8.262917, -0.0387, 15.143972], [10.547135, 6.110657, 14.94276], [7.606863, 2.891278, 15.839714], [10.35322, -1.581222, 15.558874], [8.036126, 5.711136, 16.472217], [10.227499, 1.186841, 16.405453], [7.960773, -2.044471, 17.214883], [10.092302, 4.08217, 16.973012], [7.906826, 0.781159, 17.98953], [10.311965, -3.668968, 17.701565], [7.823279, 3.667466, 18.57082], [10.222842, -0.866328, 18.410419], [7.963921, -4.079218, 19.323329], [10.215924, 2.058825, 19.087367], [1.17725, 3.678933, 0.474956], [3.449864, 9.80678, 0.261537], [1.166234, 6.591122, 1.164626], [3.56376, 2.063844, 1.006133], [1.110049, 9.401865, 1.906085], [3.481002, 4.951382, 1.577304], [1.301397, 1.648676, 2.683169], [3.44004, 7.758021, 2.355946], [1.145995, 4.521946, 3.142484], [3.403708, 0.042304, 3.110351], [1.046729, 7.267316, 4.022018], [3.794167, 2.855776, 3.721697], [0.902513, -0.399722, 4.644938], [3.129866, 5.725916, 4.422784], [9.097861, 2.444192, 14.030015], [3.205077, -2.683529, 14.428203], [8.834953, 5.28979, 13.474709], [1.90243, 0.754885, 13.732828], [9.550564, -2.467897, 12.831666], [2.122694, 3.701758, 13.087429], [9.085919, 0.344392, 12.172022], [2.202406, 6.489754, 12.107618], [9.083038, 3.350973, 11.330528], [2.364747, -1.246881, 11.767273], [9.100188, 6.122584, 10.505425], [2.151096, 1.601108, 11.002864], [9.255453, -1.65132, 10.11009], [2.240781, 4.481962, 10.124978], [9.139483, 1.253695, 9.389203], [2.139902, 7.347288, 9.411292], [9.2286, 4.05332, 8.520419], [2.256912, -0.379552, 8.990073], [9.017152, 6.955982, 7.751813], [2.23776, 2.38353, 8.180394], [9.210338, -0.784012, 7.418674], [2.280244, 5.298143, 7.379225], [9.273108, 1.945472, 6.457519], [1.877728, 8.137942, 6.726751], [9.448298, 4.899967, 5.821016], [2.566694, 0.409039, 6.105986], [8.177592, 8.416871, 5.087771], [2.158433, 3.090781, 5.439369], [3.6382, 0.022785, 15.125677], [5.922643, 6.108184, 14.929863], [2.941881, 2.870644, 15.872931], [5.704765, -1.574192, 15.56644], [3.405279, 5.735682, 16.485753], [5.594486, 1.203089, 16.419253], [3.32287, -2.030148, 17.212695], [5.448242, 4.061301, 16.87559], [3.267523, 0.78558, 17.981733], [5.673441, -3.682279, 17.693087], [3.201306, 3.679627, 18.587884], [5.588978, -0.87072, 18.407419], [3.325286, -4.071318, 19.325245], [5.572304, 2.046967, 19.089002], [5.814697, 3.675811, 0.474399], [8.081424, 9.800333, 0.269409], [5.803972, 6.594471, 1.159848], [8.199517, 2.065775, 1.014819], [5.744641, 9.399025, 1.90367], [8.116017, 4.953341, 1.576763], [5.938035, 1.648143, 2.683396], [8.078531, 7.75596, 2.361802], [5.785418, 4.522336, 3.141004], [8.039159, 0.042031, 3.116348], [5.682834, 7.269648, 4.016466], [8.430506, 2.854757, 3.725089], [5.537269, -0.397278, 4.645565], [7.764218, 5.724459, 4.426811], [4.619139, 2.614382, 14.126119], [7.859847, -2.707396, 14.454148], [4.287771, 5.386358, 13.421053], [6.562086, 0.769323, 13.750058], [4.911539, -2.408543, 12.818038], [6.757303, 3.758137, 13.086102], [4.477116, 0.395496, 12.168707], [6.814489, 6.471091, 12.142541], [4.538896, 3.359042, 11.346299], [7.005343, -1.265887, 11.760835], [4.501419, 6.12454, 10.522009], [6.797437, 1.668904, 11.053262], [4.595308, -1.634753, 10.113481], [6.861598, 4.453841, 10.135537], [4.509821, 1.265684, 9.399751], [6.778343, 7.386475, 9.414739], [4.585174, 4.051758, 8.514087], [6.896596, -0.381399, 9.024858], [4.381156, 6.952829, 7.753502], [6.877028, 2.384427, 8.178062], [4.594305, -0.774922, 7.419717], [6.917184, 5.311177, 7.388054], [4.632349, 1.952592, 6.45924], [6.511897, 8.140175, 6.72559], [4.82037, 4.907784, 5.8164], [7.198204, 0.410583, 6.112358], [3.54269, 8.417803, 5.087479], [6.797022, 3.095949, 5.444115]]}, "relaxed_by_dft_angstrom": {"symbols": ["Ti", "Ti", "Ti", "Ti", "Ti", "Ti", "Ti", "Ti", "Ti", "Ti", "Ti", "Ti", "Ti", "Ti", "Ti", "Ti", "Ti", "Ti", "Ti", "Ti", "Ti", "Ti", "Ti", "Ti", "Ti", "Ti", "Ti", "Ti", "Ti", "Ti", "Ti", "Ti", "Ti", "Pb", "Ti", "Ti", "Ti", "Ti", "Ti", "Ti", "Ti", "Ti", "Ti", "Ti", "Ti", "Ti", "Ti", "Ti", "Ti", "Ti", "Ti", "Ti", "Ti", "Ti", "Ti", "Ti", "Ti", "Ti", "Ti", "Ti", "Ti", "Ti", "Ti", "Ti", "Ti", "Ti", "Ti", "Ti", "Ti", "Ti", "Ti", "Ti", "Ti", "Ti", "Ti", "Ti", "Ti", "Ti", "Ti", "Ti", "Ti", "Ti", "Ti", "Ti", "Ti", "Ti", "Ti", "Ti", "Ti", "Ti", "Ti", "Ti", "Ti", "Ti", "Ti", "Ti", "Ti", "Ti", "Ti", "Ti", "Ti", "Ti", "Ti", "Ti", "Ti", "Ti", "Ti", "Ti", "Ti", "Ti", "Ti", "Ti"], "cell": [[9.2738, 0.0, 0.0], [0.0, 10.582654, 0.0], [2.086605, -4.938572, 19.524311]], "positions": [[8.239849, -0.053348, 15.156203], [10.55969, 6.110454, 14.930233], [7.619418, 2.881429, 15.852978], [10.355431, -1.571273, 15.526586], [8.010118, 5.690583, 16.480209], [10.244761, 1.165044, 16.412036], [7.95696, -2.027112, 17.218023], [10.111004, 4.075718, 16.958891], [7.905472, 0.778588, 18.011611], [10.28363, -3.66562, 17.703894], [7.830008, 3.665075, 18.567923], [10.228423, -0.862223, 18.407733], [7.953777, -4.076646, 19.333622], [10.222081, 2.055773, 19.09431], [1.177727, 3.673103, 0.477413], [3.451656, 9.80622, 0.260655], [1.173404, 6.584906, 1.166803], [3.559859, 2.059107, 1.00735], [1.115994, 9.404103, 1.906824], [3.48877, 4.944861, 1.578032], [1.299727, 1.64926, 2.684768], [3.437625, 7.750873, 2.363483], [1.151775, 4.526744, 3.140289], [3.405197, 0.04275, 3.115725], [1.047425, 7.270642, 4.036398], [3.788093, 2.857621, 3.719792], [0.8989, -0.394186, 4.650293], [3.129097, 5.729164, 4.427039], [9.111989, 2.390332, 14.000903], [3.196985, -2.677034, 14.414336], [8.793273, 5.271541, 13.56539], [1.913097, 0.745922, 13.719666], [9.534445, -2.495342, 12.813336], [2.098875, 3.718444, 13.097099], [9.078744, 0.304173, 12.166405], [2.174287, 6.469865, 12.080516], [9.079587, 3.422917, 11.340249], [2.381438, -1.272615, 11.773772], [9.105134, 6.105389, 10.470182], [2.110151, 1.5935, 11.008686], [9.251669, -1.662518, 10.105228], [2.260555, 4.479619, 10.108269], [9.135264, 1.261572, 9.376246], [2.142271, 7.354962, 9.396987], [9.232779, 4.052755, 8.515193], [2.255751, -0.381128, 9.006103], [9.018914, 6.970344, 7.727109], [2.252776, 2.375779, 8.17613], [9.213753, -0.769491, 7.423969], [2.285417, 5.306089, 7.371885], [9.280643, 1.960527, 6.454337], [1.892667, 8.14707, 6.737986], [9.456712, 4.906066, 5.815441], [2.569787, 0.413952, 6.105774], [8.177703, 8.423282, 5.089643], [2.167573, 3.098705, 5.444632], [3.641958, 0.032011, 15.120496], [5.87329, 6.122337, 14.934388], [2.873069, 2.876023, 15.813825], [5.695779, -1.566562, 15.587429], [3.365542, 5.724755, 16.488865], [5.611399, 1.209141, 16.437599], [3.306051, -2.033896, 17.204068], [5.440693, 4.055006, 16.873666], [3.274565, 0.778333, 17.987062], [5.659999, -3.679907, 17.685739], [3.217499, 3.661423, 18.597426], [5.585088, -0.878075, 18.409615], [3.310349, -4.076123, 19.321031], [5.585083, 2.042144, 19.108003], [5.818077, 3.672744, 0.478571], [8.086317, 9.799407, 0.273596], [5.814258, 6.601617, 1.172513], [8.19998, 2.064588, 1.013993], [5.741484, 9.394438, 1.908999], [8.121179, 4.951375, 1.576993], [5.936241, 1.649714, 2.685075], [8.088471, 7.758905, 2.365801], [5.791618, 4.523548, 3.144094], [8.040404, 0.04039, 3.10994], [5.684939, 7.271663, 4.021809], [8.426539, 2.855477, 3.724183], [5.537063, -0.389774, 4.652468], [7.76323, 5.727687, 4.429198], [4.646658, 2.660619, 14.174296], [7.845203, -2.724212, 14.47728], [4.290434, 5.392714, 13.342106], [6.547217, 0.77121, 13.749225], [4.933781, -2.409379, 12.826652], [6.758479, 3.759435, 13.124431], [4.48768, 0.391718, 12.154847], [6.846926, 6.45914, 12.126499], [4.535202, 3.345365, 11.361672], [7.007973, -1.27679, 11.762061], [4.510285, 6.13173, 10.514123], [6.804687, 1.688141, 11.058614], [4.604649, -1.639995, 10.09538], [6.851347, 4.464833, 10.129703], [4.51254, 1.272759, 9.414486], [6.790263, 7.38664, 9.410018], [4.599991, 4.054387, 8.495837], [6.901272, -0.37458, 9.03348], [4.392355, 6.955418, 7.74716], [6.883922, 2.381777, 8.170925], [4.588768, -0.756043, 7.428177], [6.925367, 5.317667, 7.381548], [4.640518, 1.953271, 6.446692], [6.512276, 8.15105, 6.729529], [4.823864, 4.91235, 5.815382], [7.211246, 0.416582, 6.110767], [3.546504, 8.42635, 5.08847], [6.800807, 3.097652, 5.446805]]}}, {"cell": "Σ13(31-40) tilt boundary with one Pb", "site": "in place of one Ti, 0.1 Å from site 16, 12 neighbours at 2.80–3.04 Å and the next at 4.08", "energy_from_the_grain_eV": 0.043, "k_mesh": [4, 3, 2], "energy_eV": -289895.4920866554, "stress_GPa": [[-3.5381, -0.17, -0.2628], [-0.17, -0.6391, 0.0176], [-0.2628, 0.0176, -1.3496]], "total_site_moment_bohr_magnetons": 0.0, "start_made_by": "relaxation in the learned potential PET-MAD", "start_angstrom": {"symbols": ["Ti", "Ti", "Ti", "Ti", "Ti", "Ti", "Ti", "Ti", "Ti", "Ti", "Ti", "Ti", "Ti", "Ti", "Ti", "Ti", "Ti", "Ti", "Ti", "Ti", "Ti", "Ti", "Ti", "Ti", "Ti", "Ti", "Ti", "Ti", "Ti", "Ti", "Ti", "Ti", "Ti", "Ti", "Pb", "Ti", "Ti", "Ti", "Ti", "Ti", "Ti", "Ti", "Ti", "Ti", "Ti", "Ti", "Ti", "Ti", "Ti", "Ti", "Ti", "Ti", "Ti", "Ti", "Ti", "Ti", "Ti", "Ti", "Ti", "Ti", "Ti", "Ti", "Ti", "Ti", "Ti", "Ti", "Ti", "Ti", "Ti", "Ti", "Ti", "Ti", "Ti", "Ti", "Ti", "Ti", "Ti", "Ti", "Ti", "Ti", "Ti", "Ti", "Ti", "Ti", "Ti", "Ti", "Ti", "Ti", "Ti", "Ti", "Ti", "Ti", "Ti", "Ti", "Ti", "Ti", "Ti", "Ti", "Ti", "Ti", "Ti", "Ti", "Ti", "Ti", "Ti", "Ti", "Ti", "Ti", "Ti", "Ti", "Ti", "Ti"], "cell": [[9.2738, 0.0, 0.0], [0.0, 10.582654, 0.0], [2.086605, -4.938572, 19.524311]], "positions": [[8.332007, -0.01834, 15.136362], [10.480737, 6.133451, 14.929397], [7.620455, 2.836367, 15.831465], [10.369923, -1.556055, 15.625743], [7.998589, 5.657908, 16.461397], [10.265365, 1.221135, 16.421784], [7.955351, -2.053636, 17.227488], [10.111463, 4.085948, 16.910647], [7.930889, 0.751208, 17.983523], [10.294688, -3.67672, 17.681523], [7.844985, 3.634712, 18.569452], [10.231158, -0.878234, 18.416904], [7.955437, -4.106019, 19.319819], [10.228631, 2.04004, 19.097948], [1.183217, 3.659362, 0.476109], [3.454731, 9.783116, 0.255245], [1.176435, 6.57146, 1.159052], [3.562292, 2.04333, 0.998175], [1.109642, 9.380936, 1.890285], [3.484703, 4.932261, 1.584948], [1.2993, 1.629798, 2.673048], [3.442087, 7.73619, 2.358508], [1.143412, 4.506767, 3.146635], [3.401787, 0.020606, 3.09855], [1.042696, 7.246343, 4.020441], [3.789741, 2.837034, 3.716962], [0.896427, -0.420784, 4.628821], [3.122739, 5.704299, 4.433146], [9.292646, 2.692004, 14.158479], [3.177821, -2.661853, 14.434161], [8.825307, 5.326377, 13.446733], [2.062543, 0.957819, 13.758744], [9.461922, -2.399769, 12.873424], [2.137439, 3.825141, 13.114024], [9.112395, 0.495133, 12.188234], [2.151185, 6.554646, 12.128683], [9.147696, 3.402341, 11.397337], [2.336877, -1.192071, 11.764055], [9.120745, 6.13474, 10.53913], [2.209887, 1.708089, 10.97681], [9.230547, -1.620943, 10.076361], [2.234868, 4.486925, 10.17127], [9.146054, 1.226956, 9.344532], [2.12836, 7.377863, 9.420558], [9.219487, 4.030178, 8.563569], [2.271656, -0.380818, 8.952522], [9.009992, 6.944534, 7.768692], [2.238359, 2.391136, 8.152491], [9.218741, -0.795652, 7.412884], [2.274799, 5.294373, 7.395405], [9.273911, 1.935081, 6.458609], [1.869861, 8.119058, 6.724296], [9.445387, 4.881316, 5.843202], [2.562897, 0.39336, 6.081534], [8.175675, 8.396809, 5.083497], [2.157799, 3.081512, 5.428296], [3.69321, 0.004994, 15.12926], [5.855404, 6.115882, 14.934556], [2.990123, 2.889202, 15.851167], [5.72586, -1.552278, 15.553734], [3.368134, 5.703848, 16.453974], [5.644598, 1.181017, 16.42608], [3.334314, -2.043853, 17.209295], [5.475388, 4.072428, 16.905865], [3.286856, 0.766505, 17.981823], [5.663224, -3.691194, 17.680802], [3.208171, 3.656398, 18.574145], [5.591844, -0.878742, 18.416229], [3.319808, -4.094768, 19.310014], [5.588599, 2.034013, 19.092073], [5.819842, 3.654906, 0.480536], [8.088263, 9.788498, 0.259893], [5.812102, 6.569112, 1.160231], [8.199573, 2.045384, 1.003563], [5.747166, 9.373597, 1.895108], [8.122038, 4.936129, 1.5849], [5.936214, 1.627319, 2.676526], [8.081998, 7.736512, 2.360612], [5.783167, 4.503798, 3.146481], [8.03753, 0.021876, 3.103772], [5.680422, 7.244813, 4.014178], [8.426075, 2.838655, 3.71875], [5.531974, -0.420629, 4.631763], [7.758961, 5.70589, 4.437273], [4.612874, 2.635949, 14.139475], [7.854196, -2.732193, 14.497209], [4.19772, 5.341143, 13.446174], [6.549795, 0.794342, 13.744346], [4.850618, -2.400704, 12.825096], [6.748838, 3.769794, 13.116938], [4.480905, 0.418952, 12.13923], [6.807154, 6.507889, 12.147546], [4.500756, 3.33722, 11.401172], [6.902016, -1.25079, 11.66772], [4.485011, 6.113784, 10.551467], [6.75461, 1.691012, 10.970854], [4.567141, -1.650187, 10.104047], [6.870036, 4.464869, 10.180807], [4.51121, 1.260558, 9.371964], [6.770437, 7.374448, 9.422339], [4.583545, 4.033094, 8.554225], [6.856516, -0.406561, 8.934106], [4.373557, 6.933247, 7.772057], [6.881873, 2.385168, 8.150675], [4.56675, -0.805861, 7.387231], [6.91374, 5.287772, 7.401836], [4.633206, 1.932312, 6.454793], [6.500498, 8.10853, 6.713735], [4.810188, 4.879768, 5.84031], [7.201414, 0.395811, 6.087489], [3.537466, 8.39094, 5.082589], [6.79182, 3.07811, 5.428303]]}, "relaxed_by_dft_angstrom": {"symbols": ["Ti", "Ti", "Ti", "Ti", "Ti", "Ti", "Ti", "Ti", "Ti", "Ti", "Ti", "Ti", "Ti", "Ti", "Ti", "Ti", "Ti", "Ti", "Ti", "Ti", "Ti", "Ti", "Ti", "Ti", "Ti", "Ti", "Ti", "Ti", "Ti", "Ti", "Ti", "Ti", "Ti", "Ti", "Pb", "Ti", "Ti", "Ti", "Ti", "Ti", "Ti", "Ti", "Ti", "Ti", "Ti", "Ti", "Ti", "Ti", "Ti", "Ti", "Ti", "Ti", "Ti", "Ti", "Ti", "Ti", "Ti", "Ti", "Ti", "Ti", "Ti", "Ti", "Ti", "Ti", "Ti", "Ti", "Ti", "Ti", "Ti", "Ti", "Ti", "Ti", "Ti", "Ti", "Ti", "Ti", "Ti", "Ti", "Ti", "Ti", "Ti", "Ti", "Ti", "Ti", "Ti", "Ti", "Ti", "Ti", "Ti", "Ti", "Ti", "Ti", "Ti", "Ti", "Ti", "Ti", "Ti", "Ti", "Ti", "Ti", "Ti", "Ti", "Ti", "Ti", "Ti", "Ti", "Ti", "Ti", "Ti", "Ti", "Ti", "Ti"], "cell": [[9.2738, 0.0, 0.0], [0.0, 10.582654, 0.0], [2.086605, -4.938572, 19.524311]], "positions": [[8.403966, 0.003354, 15.075144], [10.487658, 6.143745, 14.938981], [7.603706, 2.837347, 15.813863], [10.348628, -1.56392, 15.614686], [8.007133, 5.659104, 16.452641], [10.26825, 1.21947, 16.424487], [7.951438, -2.056965, 17.221368], [10.112099, 4.072715, 16.888981], [7.935464, 0.741633, 17.969219], [10.295854, -3.685969, 17.686648], [7.860955, 3.634902, 18.559203], [10.238172, -0.888464, 18.406046], [7.957206, -4.109181, 19.312421], [10.229809, 2.030924, 19.098227], [1.184139, 3.644655, 0.482721], [3.458714, 9.775231, 0.264163], [1.184779, 6.573766, 1.163955], [3.571962, 2.04307, 1.005778], [1.111634, 9.377206, 1.897963], [3.49278, 4.926967, 1.580424], [1.303254, 1.626653, 2.677495], [3.449842, 7.732094, 2.362275], [1.152187, 4.507629, 3.144801], [3.405923, 0.012883, 3.09819], [1.04306, 7.246568, 4.03291], [3.793431, 2.832773, 3.724815], [0.897178, -0.416489, 4.636516], [3.125278, 5.704785, 4.429109], [9.301264, 2.707439, 14.171399], [3.201986, -2.687683, 14.459552], [8.826616, 5.337092, 13.438415], [2.087022, 1.064546, 13.723018], [9.438362, -2.438473, 12.853909], [2.130522, 3.87779, 13.135279], [9.078209, 0.451911, 12.223079], [2.163629, 6.578854, 12.123872], [9.173869, 3.377921, 11.392717], [2.329485, -1.18094, 11.786309], [9.120327, 6.123863, 10.546788], [2.184866, 1.694272, 10.968682], [9.20949, -1.64161, 10.057362], [2.240767, 4.504141, 10.165587], [9.134015, 1.232244, 9.341055], [2.123697, 7.371637, 9.414462], [9.223677, 4.046336, 8.556498], [2.261799, -0.370637, 8.953933], [9.011358, 6.934439, 7.754974], [2.234273, 2.397281, 8.158161], [9.202814, -0.784479, 7.403951], [2.276864, 5.298516, 7.388104], [9.273501, 1.948092, 6.442389], [1.87578, 8.125776, 6.735896], [9.441873, 4.877448, 5.837255], [2.562733, 0.399885, 6.080543], [8.172556, 8.398197, 5.086954], [2.161322, 3.084762, 5.430923], [3.651908, -0.001609, 15.152764], [5.858489, 6.121001, 14.937234], [3.002859, 2.883995, 15.861646], [5.728372, -1.561392, 15.571702], [3.37749, 5.680337, 16.461644], [5.617485, 1.176745, 16.438203], [3.334957, -2.051162, 17.20423], [5.494515, 4.073652, 16.919221], [3.291418, 0.753036, 18.00858], [5.664378, -3.696777, 17.686304], [3.216195, 3.646517, 18.571004], [5.590643, -0.889444, 18.428966], [3.328403, -4.097528, 19.316588], [5.599146, 2.03313, 19.094058], [5.828216, 3.653326, 0.471532], [8.094064, 9.783356, 0.256184], [5.819401, 6.566712, 1.156099], [8.201673, 2.034485, 1.003392], [5.755459, 9.370547, 1.891741], [8.132199, 4.931306, 1.57799], [5.936423, 1.623336, 2.672439], [8.088054, 7.73022, 2.361855], [5.789421, 4.502654, 3.137546], [8.038913, 0.018667, 3.110487], [5.682802, 7.247777, 4.019003], [8.423674, 2.837178, 3.711623], [5.526486, -0.413057, 4.636181], [7.756364, 5.704827, 4.433654], [4.636951, 2.653188, 14.145358], [7.849069, -2.714783, 14.47776], [4.207687, 5.356568, 13.436676], [6.500575, 0.744141, 13.780646], [4.863699, -2.386543, 12.83451], [6.732353, 3.800302, 13.093197], [4.464592, 0.417751, 12.123883], [6.799471, 6.521784, 12.1446], [4.484105, 3.33189, 11.410528], [6.894512, -1.241928, 11.656239], [4.487277, 6.116741, 10.547311], [6.740893, 1.705549, 11.007947], [4.541543, -1.659607, 10.095812], [6.867452, 4.449633, 10.192814], [4.514729, 1.270459, 9.368124], [6.760268, 7.354854, 9.415556], [4.587714, 4.037369, 8.549634], [6.830477, -0.409171, 8.934911], [4.374983, 6.932985, 7.772106], [6.883498, 2.386974, 8.149964], [4.549486, -0.801121, 7.387265], [6.9139, 5.287449, 7.401332], [4.634827, 1.936777, 6.469591], [6.507661, 8.116661, 6.722065], [4.811185, 4.885045, 5.835078], [7.197643, 0.403854, 6.087603], [3.537783, 8.390864, 5.08417], [6.787576, 3.079868, 5.426594]]}}, {"cell": "clean (10-11) twin boundary", "k_mesh": [4, 6, 1], "energy_eV": -210366.14538684112, "stress_GPa": [[1.9174, 0.0083, -0.1148], [0.0083, -0.379, 0.297], [-0.1148, 0.297, -0.4918]], "total_site_moment_bohr_magnetons": 0.0, "start_made_by": "relaxation in the learned potential PET-MAD", "start_angstrom": {"symbols": ["Ti", "Ti", "Ti", "Ti", "Ti", "Ti", "Ti", "Ti", "Ti", "Ti", "Ti", "Ti", "Ti", "Ti", "Ti", "Ti", "Ti", "Ti", "Ti", "Ti", "Ti", "Ti", "Ti", "Ti", "Ti", "Ti", "Ti", "Ti", "Ti", "Ti", "Ti", "Ti", "Ti", "Ti", "Ti", "Ti", "Ti", "Ti", "Ti", "Ti", "Ti", "Ti", "Ti", "Ti", "Ti", "Ti", "Ti", "Ti", "Ti", "Ti", "Ti", "Ti", "Ti", "Ti", "Ti", "Ti", "Ti", "Ti", "Ti", "Ti", "Ti", "Ti", "Ti", "Ti", "Ti", "Ti", "Ti", "Ti", "Ti", "Ti", "Ti", "Ti", "Ti", "Ti", "Ti", "Ti", "Ti", "Ti", "Ti", "Ti", "Ti", "Ti", "Ti", "Ti"], "cell": [[8.8053, -0.0, 0.0], [-1.46755, 5.287906, 0.0], [-0.073378, 0.969449, 31.313173]], "positions": [[3.486124, 5.436102, 23.640529], [3.490704, 1.723911, 25.576501], [2.013436, 4.234139, 25.853377], [0.542851, 2.951038, 27.968863], [3.483304, 5.728514, 27.950425], [2.016021, 4.259084, 30.094539], [0.551189, 1.717879, 30.318815], [3.560421, 4.540173, 1.024664], [2.095589, 1.998968, 1.24894], [0.628306, 0.529538, 3.393053], [3.568759, 3.307015, 3.374616], [2.098174, 2.023913, 5.490102], [3.556006, 4.534141, 5.766978], [0.625486, 0.82195, 7.702949], [2.029194, 2.969499, 23.308551], [0.556047, 1.35005, 21.420337], [3.504996, 4.187497, 21.060325], [2.030999, 2.549173, 19.199311], [2.048123, 5.394744, 18.825165], [3.50841, 3.748591, 16.974285], [2.059592, 1.309107, 16.595718], [2.052018, 4.948945, 14.74776], [0.6032, 2.509461, 14.369194], [2.063487, 0.863308, 12.518314], [2.080611, 3.708879, 12.144168], [0.606614, 2.070555, 10.283154], [3.555563, 4.908002, 9.923141], [2.082416, 3.288553, 8.034928], [6.421224, 5.436102, 23.640529], [6.425804, 1.723911, 25.576501], [4.948536, 4.234139, 25.853377], [3.477951, 2.951038, 27.968863], [6.418404, 5.728514, 27.950425], [4.951121, 4.259084, 30.094539], [3.486289, 1.717879, 30.318815], [6.495521, 4.540173, 1.024664], [5.030689, 1.998968, 1.24894], [3.563406, 0.529538, 3.393053], [6.503859, 3.307015, 3.374616], [5.033274, 2.023913, 5.490102], [6.491106, 4.534141, 5.766978], [3.560586, 0.82195, 7.702949], [4.964294, 2.969499, 23.308551], [3.491147, 1.35005, 21.420337], [6.440096, 4.187497, 21.060325], [4.966099, 2.549173, 19.199311], [4.983223, 5.394744, 18.825165], [6.44351, 3.748591, 16.974285], [4.994692, 1.309107, 16.595718], [4.987118, 4.948945, 14.74776], [3.5383, 2.509461, 14.369194], [4.998587, 0.863308, 12.518314], [5.015711, 3.708879, 12.144168], [3.541714, 2.070555, 10.283154], [6.490663, 4.908002, 9.923141], [5.017516, 3.288553, 8.034928], [0.551024, 5.436102, 23.640529], [0.555604, 1.723911, 25.576501], [-0.921664, 4.234139, 25.853377], [6.413051, 2.951038, 27.968863], [0.548204, 5.728514, 27.950425], [-0.919079, 4.259084, 30.094539], [6.421389, 1.717879, 30.318815], [0.625321, 4.540173, 1.024664], [7.965789, 1.998968, 1.24894], [6.498506, 0.529538, 3.393053], [0.633659, 3.307015, 3.374616], [7.968374, 2.023913, 5.490102], [0.620906, 4.534141, 5.766978], [6.495686, 0.82195, 7.702949], [7.899394, 2.969499, 23.308551], [6.426247, 1.35005, 21.420337], [0.569896, 4.187497, 21.060325], [7.901199, 2.549173, 19.199311], [-0.886977, 5.394744, 18.825165], [0.57331, 3.748591, 16.974285], [7.929792, 1.309107, 16.595718], [-0.883082, 4.948945, 14.74776], [6.4734, 2.509461, 14.369194], [7.933687, 0.863308, 12.518314], [-0.854489, 3.708879, 12.144168], [6.476814, 2.070555, 10.283154], [0.620463, 4.908002, 9.923141], [-0.852684, 3.288553, 8.034928]]}, "relaxed_by_dft_angstrom": {"symbols": ["Ti", "Ti", "Ti", "Ti", "Ti", "Ti", "Ti", "Ti", "Ti", "Ti", "Ti", "Ti", "Ti", "Ti", "Ti", "Ti", "Ti", "Ti", "Ti", "Ti", "Ti", "Ti", "Ti", "Ti", "Ti", "Ti", "Ti", "Ti", "Ti", "Ti", "Ti", "Ti", "Ti", "Ti", "Ti", "Ti", "Ti", "Ti", "Ti", "Ti", "Ti", "Ti", "Ti", "Ti", "Ti", "Ti", "Ti", "Ti", "Ti", "Ti", "Ti", "Ti", "Ti", "Ti", "Ti", "Ti", "Ti", "Ti", "Ti", "Ti", "Ti", "Ti", "Ti", "Ti", "Ti", "Ti", "Ti", "Ti", "Ti", "Ti", "Ti", "Ti", "Ti", "Ti", "Ti", "Ti", "Ti", "Ti", "Ti", "Ti", "Ti", "Ti", "Ti", "Ti"], "cell": [[8.8053, 0.0, 0.0], [-1.46755, 5.287906, 0.0], [-0.073378, 0.969449, 31.313173]], "positions": [[3.495286, 5.414456, 23.63594], [3.494652, 1.707471, 25.536297], [2.023453, 4.215751, 25.852533], [0.554068, 2.956346, 27.962268], [3.489871, 5.748814, 27.931642], [2.02027, 4.261156, 30.074581], [0.552258, 1.728696, 30.354635], [3.559352, 4.529356, 0.988843], [2.09134, 1.996896, 1.268897], [0.621739, 0.509238, 3.411836], [3.557542, 3.301706, 3.381211], [2.088157, 2.042301, 5.490946], [3.552058, 4.550581, 5.807181], [0.616324, 0.843596, 7.707539], [2.031868, 2.946477, 23.2965], [0.565775, 1.336462, 21.414758], [3.506016, 4.17412, 21.056302], [2.039961, 2.541914, 19.194436], [2.046486, 5.387071, 18.822816], [3.515363, 3.746804, 16.9704], [2.055124, 1.305577, 16.597514], [2.056486, 4.952475, 14.745965], [0.596247, 2.511248, 14.373079], [2.065124, 0.870981, 12.520663], [2.071649, 3.716138, 12.149042], [0.605594, 2.083932, 10.287177], [3.545835, 4.92159, 9.92872], [2.079742, 3.311575, 8.046978], [6.430386, 5.414456, 23.63594], [6.429752, 1.707471, 25.536297], [4.958553, 4.215751, 25.852533], [3.489168, 2.956346, 27.962268], [6.424971, 5.748814, 27.931642], [4.95537, 4.261156, 30.074581], [3.487358, 1.728696, 30.354635], [6.494452, 4.529356, 0.988843], [5.02644, 1.996896, 1.268897], [3.556839, 0.509238, 3.411836], [6.492642, 3.301706, 3.381211], [5.023257, 2.042301, 5.490946], [6.487158, 4.550581, 5.807181], [3.551424, 0.843596, 7.707539], [4.966968, 2.946477, 23.2965], [3.500875, 1.336462, 21.414758], [6.441116, 4.17412, 21.056302], [4.975061, 2.541914, 19.194436], [4.981586, 5.387071, 18.822816], [6.450463, 3.746804, 16.9704], [4.990224, 1.305577, 16.597514], [4.991586, 4.952475, 14.745965], [3.531347, 2.511248, 14.373079], [5.000224, 0.870981, 12.520663], [5.006749, 3.716138, 12.149042], [3.540694, 2.083932, 10.287177], [6.480935, 4.92159, 9.92872], [5.014842, 3.311575, 8.046978], [0.560186, 5.414456, 23.63594], [0.559552, 1.707471, 25.536297], [-0.911647, 4.215751, 25.852533], [6.424268, 2.956346, 27.962268], [0.554771, 5.748814, 27.931642], [-0.91483, 4.261156, 30.074581], [6.422458, 1.728696, 30.354635], [0.624252, 4.529356, 0.988843], [7.96154, 1.996896, 1.268897], [6.491939, 0.509238, 3.411836], [0.622442, 3.301706, 3.381211], [7.958357, 2.042301, 5.490946], [0.616958, 4.550581, 5.807181], [6.486524, 0.843596, 7.707539], [7.902068, 2.946477, 23.2965], [6.435975, 1.336462, 21.414758], [0.570916, 4.17412, 21.056302], [7.910161, 2.541914, 19.194436], [-0.888614, 5.387071, 18.822816], [0.580263, 3.746804, 16.9704], [7.925324, 1.305577, 16.597514], [-0.878614, 4.952475, 14.745965], [6.466447, 2.511248, 14.373079], [7.935324, 0.870981, 12.520663], [-0.863451, 3.716138, 12.149042], [6.475794, 2.083932, 10.287177], [0.610735, 4.92159, 9.92872], [-0.855358, 3.311575, 8.046978]]}}, {"cell": "(10-11) twin boundary with one Pb", "site": "in place of one Ti, 0.1 Å from site 5, with like sites only 2.82 Å apart, 12 neighbours at 2.82–3.04 Å and the next at 4.09", "energy_from_the_grain_eV": -0.191, "k_mesh": [4, 6, 1], "energy_eV": -219782.96046568832, "stress_GPa": [[1.4476, -0.0082, -0.121], [-0.0082, -0.8397, 0.2195], [-0.121, 0.2195, -1.0274]], "total_site_moment_bohr_magnetons": 0.0, "start_made_by": "relaxation in the learned potential PET-MAD", "start_angstrom": {"symbols": ["Ti", "Ti", "Ti", "Ti", "Ti", "Pb", "Ti", "Ti", "Ti", "Ti", "Ti", "Ti", "Ti", "Ti", "Ti", "Ti", "Ti", "Ti", "Ti", "Ti", "Ti", "Ti", "Ti", "Ti", "Ti", "Ti", "Ti", "Ti", "Ti", "Ti", "Ti", "Ti", "Ti", "Ti", "Ti", "Ti", "Ti", "Ti", "Ti", "Ti", "Ti", "Ti", "Ti", "Ti", "Ti", "Ti", "Ti", "Ti", "Ti", "Ti", "Ti", "Ti", "Ti", "Ti", "Ti", "Ti", "Ti", "Ti", "Ti", "Ti", "Ti", "Ti", "Ti", "Ti", "Ti", "Ti", "Ti", "Ti", "Ti", "Ti", "Ti", "Ti", "Ti", "Ti", "Ti", "Ti", "Ti", "Ti", "Ti", "Ti", "Ti", "Ti", "Ti", "Ti"], "cell": [[8.8053, 0.0, 0.0], [-1.46755, 5.287906, 0.0], [-0.073378, 0.969449, 31.313173]], "positions": [[3.508355, 5.414413, 23.625152], [3.488959, 1.702572, 25.488615], [2.015601, 4.200088, 25.81553], [0.540201, 2.956647, 27.896411], [3.502467, 5.809873, 27.854901], [2.011401, 4.314261, 30.032657], [0.495135, 1.749925, 30.392274], [3.620494, 4.530705, 1.013391], [2.091377, 1.990362, 1.341693], [0.656985, 0.498336, 3.443299], [3.565771, 3.275609, 3.406168], [2.100745, 2.024799, 5.51318], [3.554068, 4.532632, 5.834462], [0.624087, 0.835758, 7.725756], [2.031406, 2.94594, 23.25688], [0.562581, 1.330296, 21.404416], [3.51038, 4.170455, 21.04272], [2.042421, 2.533907, 19.191703], [2.049457, 5.382113, 18.813527], [3.515838, 3.739388, 16.969467], [2.056195, 1.300478, 16.594462], [2.056831, 4.944734, 14.75219], [0.598567, 2.505723, 14.375401], [2.067119, 0.862141, 12.532529], [2.075432, 3.709864, 12.157953], [0.609057, 2.073778, 10.305213], [3.550262, 4.914731, 9.943393], [2.084876, 3.298704, 8.068997], [6.419304, 5.412027, 23.622343], [6.431284, 1.716996, 25.561135], [4.95658, 4.223234, 25.847371], [3.497657, 2.934331, 27.90711], [6.434501, 5.79147, 27.920822], [4.995888, 4.333847, 30.106249], [3.539502, 1.828038, 30.396222], [6.495765, 4.517139, 1.016202], [5.058658, 1.982592, 1.314214], [3.560576, 0.472883, 3.40976], [6.493858, 3.311344, 3.432665], [5.020346, 2.025987, 5.512835], [6.494742, 4.530597, 5.857715], [3.557088, 0.832264, 7.730629], [4.974736, 2.946139, 23.281972], [3.504613, 1.328651, 21.408663], [6.442141, 4.170322, 21.045288], [4.975595, 2.535876, 19.186797], [4.982966, 5.382231, 18.811752], [6.450812, 3.739009, 16.966784], [4.991727, 1.300502, 16.593318], [4.992476, 4.943978, 14.749491], [3.533591, 2.50544, 14.375283], [5.002071, 0.862271, 12.532239], [5.010478, 3.709972, 12.155403], [3.542296, 2.074139, 10.305206], [6.485014, 4.91484, 9.937978], [5.015392, 3.29889, 8.072108], [0.555618, 5.405745, 23.603235], [0.560067, 1.704966, 25.500228], [-0.907229, 4.216384, 25.840156], [6.4215, 2.998971, 27.997779], [0.536849, 5.820505, 27.871036], [-0.959551, 4.306982, 30.124455], [6.446356, 1.813386, 30.413936], [0.574791, 4.582864, 1.006457], [7.952972, 1.97751, 1.357241], [6.48259, 0.495147, 3.467425], [0.624853, 3.291469, 3.405705], [7.968032, 2.03042, 5.512206], [0.623129, 4.534506, 5.838723], [6.489256, 0.836039, 7.722515], [7.896633, 2.946229, 23.276263], [6.435484, 1.331636, 21.398835], [0.568345, 4.169749, 21.033007], [7.908653, 2.535808, 19.184932], [-0.890152, 5.382958, 18.812209], [0.580886, 3.739775, 16.971654], [7.926337, 1.300751, 16.592786], [-0.877522, 4.944993, 14.750791], [6.469084, 2.50551, 14.373632], [7.936805, 0.86211, 12.529717], [-0.860526, 3.709607, 12.155617], [6.478923, 2.074159, 10.302898], [0.61549, 4.913145, 9.943289], [-0.848909, 3.299286, 8.071343]]}, "relaxed_by_dft_angstrom": {"symbols": ["Ti", "Ti", "Ti", "Ti", "Ti", "Pb", "Ti", "Ti", "Ti", "Ti", "Ti", "Ti", "Ti", "Ti", "Ti", "Ti", "Ti", "Ti", "Ti", "Ti", "Ti", "Ti", "Ti", "Ti", "Ti", "Ti", "Ti", "Ti", "Ti", "Ti", "Ti", "Ti", "Ti", "Ti", "Ti", "Ti", "Ti", "Ti", "Ti", "Ti", "Ti", "Ti", "Ti", "Ti", "Ti", "Ti", "Ti", "Ti", "Ti", "Ti", "Ti", "Ti", "Ti", "Ti", "Ti", "Ti", "Ti", "Ti", "Ti", "Ti", "Ti", "Ti", "Ti", "Ti", "Ti", "Ti", "Ti", "Ti", "Ti", "Ti", "Ti", "Ti", "Ti", "Ti", "Ti", "Ti", "Ti", "Ti", "Ti", "Ti", "Ti", "Ti", "Ti", "Ti"], "cell": [[8.8053, 0.0, 0.0], [-1.46755, 5.287906, 0.0], [-0.073378, 0.969449, 31.313173]], "positions": [[3.509472, 5.392153, 23.619122], [3.496598, 1.685175, 25.481481], [2.01625, 4.173167, 25.785687], [0.551438, 2.926855, 27.912248], [3.496283, 5.777442, 27.811813], [2.014686, 4.326456, 30.034471], [0.470818, 1.781094, 30.417087], [3.60852, 4.559212, 1.04467], [2.091281, 2.011975, 1.338118], [0.639034, 0.513551, 3.466183], [3.56298, 3.297101, 3.406932], [2.09033, 2.043859, 5.51544], [3.555496, 4.540954, 5.837593], [0.621193, 0.843139, 7.726735], [2.033038, 2.926807, 23.254083], [0.565876, 1.315643, 21.40154], [3.513166, 4.155645, 21.039157], [2.045263, 2.525993, 19.186997], [2.051564, 5.373665, 18.811511], [3.517938, 3.735305, 16.967197], [2.056793, 1.296766, 16.593322], [2.058192, 4.945132, 14.750183], [0.597376, 2.506583, 14.375566], [2.06619, 0.866327, 12.531945], [2.07199, 3.713335, 12.15763], [0.605631, 2.080316, 10.305683], [3.545479, 4.921915, 9.943959], [2.079603, 3.306377, 8.071368], [6.422805, 5.387159, 23.619088], [6.43535, 1.701823, 25.540149], [4.96351, 4.197182, 25.830049], [3.508278, 2.924562, 27.90745], [6.432521, 5.765293, 27.896978], [4.985402, 4.362198, 30.122241], [3.564952, 1.835349, 30.368024], [6.495351, 4.559989, 1.054065], [5.053871, 1.998415, 1.329125], [3.550749, 0.499833, 3.451114], [6.488553, 3.321755, 3.432509], [5.020448, 2.037192, 5.51952], [6.485749, 4.544102, 5.857525], [3.550541, 0.841051, 7.726587], [4.974787, 2.924593, 23.275352], [3.504865, 1.312991, 21.401816], [6.44574, 4.156549, 21.039749], [4.978604, 2.527227, 19.184843], [4.985111, 5.372967, 18.809979], [6.453398, 3.73635, 16.965281], [4.992954, 1.296473, 16.592636], [4.993365, 4.94529, 14.748936], [3.532705, 2.506419, 14.374864], [4.999741, 0.866683, 12.530997], [5.006783, 3.714475, 12.155839], [3.540203, 2.080813, 10.304632], [6.481261, 4.921513, 9.939799], [5.011044, 3.307878, 8.073223], [0.561238, 5.387776, 23.601082], [0.560827, 1.674361, 25.497718], [-0.906883, 4.172093, 25.834526], [6.422699, 2.96897, 28.015411], [0.558511, 5.781044, 27.813636], [-0.938922, 4.337754, 30.135897], [6.457467, 1.837985, 30.445701], [0.587238, 4.620232, 1.031261], [7.944963, 2.009227, 1.354485], [6.48492, 0.52121, 3.472716], [0.624853, 3.299659, 3.400986], [7.960665, 2.042684, 5.515459], [0.616444, 4.543458, 5.832126], [6.483322, 0.844924, 7.72783], [7.902707, 2.923641, 23.277402], [6.440517, 1.317846, 21.395096], [0.569579, 4.155299, 21.030671], [7.910842, 2.527628, 19.180616], [-0.887711, 5.375844, 18.811351], [0.583041, 3.735945, 16.970057], [7.927287, 1.297639, 16.590845], [-0.876905, 4.944638, 14.749546], [6.467011, 2.505942, 14.372833], [7.936676, 0.866349, 12.529859], [-0.862773, 3.714327, 12.156932], [6.476222, 2.08049, 10.306922], [0.611163, 4.92147, 9.945076], [-0.851624, 3.307345, 8.071835]]}}, {"cell": "(10-11) twin boundary with one Pb", "site": "in place of one Ti, 0.0 Å from site 8, with like sites only 2.88 Å apart, 12 neighbours at 2.87–3.02 Å and the next at 4.13", "energy_from_the_grain_eV": -0.032, "k_mesh": [4, 6, 1], "energy_eV": -219782.80299816295, "stress_GPa": [[1.5531, -0.0019, -0.0973], [-0.0019, -0.9592, 0.148], [-0.0973, 0.148, -0.9758]], "total_site_moment_bohr_magnetons": 0.0, "start_made_by": "relaxation in the learned potential PET-MAD", "start_angstrom": {"symbols": ["Ti", "Ti", "Ti", "Ti", "Ti", "Ti", "Ti", "Ti", "Ti", "Ti", "Ti", "Ti", "Ti", "Ti", "Ti", "Ti", "Ti", "Ti", "Ti", "Ti", "Ti", "Ti", "Ti", "Ti", "Ti", "Ti", "Ti", "Ti", "Ti", "Ti", "Ti", "Ti", "Ti", "Ti", "Ti", "Ti", "Ti", "Ti", "Ti", "Ti", "Ti", "Ti", "Ti", "Ti", "Ti", "Ti", "Ti", "Ti", "Ti", "Ti", "Ti", "Ti", "Ti", "Ti", "Ti", "Ti", "Ti", "Ti", "Ti", "Ti", "Ti", "Ti", "Ti", "Ti", "Ti", "Ti", "Ti", "Ti", "Ti", "Ti", "Pb", "Ti", "Ti", "Ti", "Ti", "Ti", "Ti", "Ti", "Ti", "Ti", "Ti", "Ti", "Ti", "Ti"], "cell": [[8.8053, 0.0, 0.0], [-1.46755, 5.287906, 0.0], [-0.073378, 0.969449, 31.313173]], "positions": [[3.487251, 5.362248, 23.658553], [3.500201, 1.742314, 25.552162], [2.041413, 4.267549, 25.927786], [0.556117, 2.991293, 27.98261], [3.512014, 5.783384, 27.978721], [2.021099, 4.286142, 30.089944], [0.552251, 1.759752, 30.382058], [3.56326, 4.551547, 1.003022], [2.092357, 2.019633, 1.29171], [0.62601, 0.526279, 3.424694], [3.556354, 3.320267, 3.39679], [2.08971, 2.050307, 5.499357], [3.553307, 4.558854, 5.815527], [0.617663, 0.846379, 7.712349], [2.081992, 2.913166, 23.34368], [0.588061, 1.309543, 21.360803], [3.509053, 4.123415, 21.078929], [2.047332, 2.515237, 19.182367], [2.061436, 5.356586, 18.828002], [3.516718, 3.724124, 16.951776], [2.057048, 1.285285, 16.585131], [2.057096, 4.93718, 14.734813], [0.599746, 2.496052, 14.363823], [2.065861, 0.860288, 12.514161], [2.072824, 3.706772, 12.143087], [0.605672, 2.079331, 10.286797], [3.545901, 4.918655, 9.926874], [2.080695, 3.31309, 8.050138], [6.397902, 5.38676, 23.660658], [6.374101, 1.723371, 25.56201], [4.941608, 4.254262, 25.887286], [3.492007, 2.9721, 27.998631], [6.433316, 5.80778, 27.924927], [4.96582, 4.294307, 30.093002], [3.49032, 1.762034, 30.392781], [6.497576, 4.552788, 1.009537], [5.030773, 2.020739, 1.291498], [3.561781, 0.524933, 3.422744], [6.491703, 3.320646, 3.399122], [5.02409, 2.050578, 5.500155], [6.488751, 4.558415, 5.818231], [3.552488, 0.845952, 7.711887], [4.934811, 2.897151, 23.338612], [3.504943, 1.295717, 21.419002], [6.452542, 4.198336, 21.015167], [4.984251, 2.519076, 19.182019], [4.970703, 5.352161, 18.818289], [6.448621, 3.724409, 16.948438], [4.99206, 1.285901, 16.585997], [4.989768, 4.935726, 14.732017], [3.531761, 2.495159, 14.363792], [4.999691, 0.860635, 12.512278], [5.006309, 3.707019, 12.140557], [3.540231, 2.079856, 10.284308], [6.481966, 4.918545, 9.928279], [5.015341, 3.312783, 8.050999], [0.610938, 5.432436, 23.666538], [0.61315, 1.683449, 25.551555], [-0.906376, 4.252793, 25.919589], [6.417917, 3.003165, 27.983136], [0.537265, 5.78338, 27.959947], [-0.917572, 4.294084, 30.091971], [6.428553, 1.763472, 30.380924], [0.626211, 4.550446, 1.00415], [7.96437, 2.021529, 1.289223], [6.495872, 0.525914, 3.424767], [0.620319, 3.321088, 3.397375], [7.95994, 2.050121, 5.500785], [0.617828, 4.558943, 5.816115], [6.487135, 0.846478, 7.712499], [7.915402, 2.942382, 23.291837], [6.427761, 1.272929, 21.372025], [0.567798, 4.175707, 20.989881], [7.911928, 2.491249, 19.142651], [-0.885487, 5.350899, 18.807122], [0.590115, 3.729657, 16.959735], [7.922632, 1.284776, 16.565444], [-0.874935, 4.934079, 14.737942], [6.463153, 2.49567, 14.359813], [7.935979, 0.86017, 12.516852], [-0.862787, 3.706953, 12.143222], [6.476801, 2.079438, 10.28636], [0.61162, 4.917892, 9.927747], [-0.854721, 3.312951, 8.050877]]}, "relaxed_by_dft_angstrom": {"symbols": ["Ti", "Ti", "Ti", "Ti", "Ti", "Ti", "Ti", "Ti", "Ti", "Ti", "Ti", "Ti", "Ti", "Ti", "Ti", "Ti", "Ti", "Ti", "Ti", "Ti", "Ti", "Ti", "Ti", "Ti", "Ti", "Ti", "Ti", "Ti", "Ti", "Ti", "Ti", "Ti", "Ti", "Ti", "Ti", "Ti", "Ti", "Ti", "Ti", "Ti", "Ti", "Ti", "Ti", "Ti", "Ti", "Ti", "Ti", "Ti", "Ti", "Ti", "Ti", "Ti", "Ti", "Ti", "Ti", "Ti", "Ti", "Ti", "Ti", "Ti", "Ti", "Ti", "Ti", "Ti", "Ti", "Ti", "Ti", "Ti", "Ti", "Ti", "Pb", "Ti", "Ti", "Ti", "Ti", "Ti", "Ti", "Ti", "Ti", "Ti", "Ti", "Ti", "Ti", "Ti"], "cell": [[8.8053, 0.0, 0.0], [-1.46755, 5.287906, 0.0], [-0.073378, 0.969449, 31.313173]], "positions": [[3.474527, 5.3475, 23.685563], [3.51178, 1.702967, 25.58975], [2.051522, 4.246254, 25.9326], [0.55812, 2.994097, 27.982329], [3.501021, 5.768627, 27.995006], [2.020405, 4.290411, 30.098575], [0.554308, 1.759969, 30.374575], [3.564269, 4.553413, 1.00597], [2.087667, 2.02507, 1.290398], [0.620424, 0.532936, 3.424192], [3.555907, 3.325252, 3.396449], [2.086514, 2.057944, 5.496552], [3.549538, 4.564899, 5.815095], [0.613529, 0.854933, 7.708379], [2.061188, 2.895837, 23.335662], [0.583243, 1.307483, 21.323225], [3.513097, 4.120666, 21.079021], [2.043374, 2.511943, 19.166477], [2.067288, 5.368308, 18.824261], [3.51861, 3.716688, 16.954148], [2.061136, 1.280895, 16.581535], [2.061202, 4.94185, 14.72686], [0.602772, 2.495827, 14.357625], [2.067379, 0.866362, 12.509152], [2.071529, 3.712328, 12.138949], [0.60371, 2.08706, 10.283503], [3.542847, 4.927009, 9.922567], [2.076782, 3.320835, 8.047625], [6.372491, 5.382092, 23.659467], [6.39245, 1.708771, 25.584224], [4.934817, 4.254365, 25.905707], [3.499639, 2.975999, 28.004121], [6.430034, 5.787194, 27.958439], [4.965669, 4.294213, 30.102405], [3.490698, 1.763598, 30.395326], [6.497623, 4.557765, 1.008554], [5.029634, 2.023495, 1.292107], [3.555509, 0.531479, 3.42], [6.491869, 3.325455, 3.396305], [5.020388, 2.057826, 5.495747], [6.484855, 4.564354, 5.816023], [3.548327, 0.854381, 7.707945], [4.944053, 2.88033, 23.334361], [3.504181, 1.278005, 21.422321], [6.450326, 4.193438, 21.016666], [4.994343, 2.512182, 19.17916], [4.977792, 5.352379, 18.808699], [6.450469, 3.727753, 16.940014], [4.998556, 1.276346, 16.590441], [4.994059, 4.941239, 14.728494], [3.53441, 2.499645, 14.360529], [4.999498, 0.867385, 12.506314], [5.005029, 3.714462, 12.137814], [3.539176, 2.088175, 10.281105], [6.478162, 4.926529, 9.924945], [5.011891, 3.321054, 8.047602], [0.637221, 5.419193, 23.693755], [0.601034, 1.65998, 25.570408], [-0.904583, 4.252841, 25.92799], [6.424221, 2.998083, 27.984486], [0.550672, 5.776636, 27.981552], [-0.912329, 4.289464, 30.093078], [6.42304, 1.763278, 30.379012], [0.624276, 4.55584, 1.007128], [7.961555, 2.027474, 1.288452], [6.491507, 0.53188, 3.423073], [0.620073, 3.325481, 3.396394], [7.956233, 2.057911, 5.497658], [0.614477, 4.564822, 5.815074], [6.484126, 0.855244, 7.708176], [7.913801, 2.944474, 23.292427], [6.414687, 1.264496, 21.367028], [0.575285, 4.167061, 21.007881], [7.920438, 2.494068, 19.123662], [-0.875208, 5.35522, 18.778838], [0.600524, 3.726823, 16.943844], [7.92733, 1.287434, 16.561149], [-0.873266, 4.934458, 14.732945], [6.461501, 2.497838, 14.356057], [7.93666, 0.86763, 12.511756], [-0.864392, 3.71377, 12.138573], [6.474421, 2.087308, 10.283798], [0.609279, 4.926357, 9.924251], [-0.857732, 3.321522, 8.048648]]}}, {"cell": "(10-11) twin boundary with one Pb", "site": "in place of one Ti, 0.0 Å from site 8, with like sites only 2.86 Å apart, 12 neighbours at 2.89–2.98 Å and the next at 4.14", "energy_from_the_grain_eV": 0.011, "k_mesh": [4, 6, 1], "energy_eV": -219782.76078354206, "stress_GPa": [[1.514, -0.0079, -0.0977], [-0.0079, -0.9676, 0.1412], [-0.0977, 0.1412, -0.9443]], "total_site_moment_bohr_magnetons": 0.0, "start_made_by": "relaxation in the learned potential PET-MAD", "start_angstrom": {"symbols": ["Ti", "Ti", "Ti", "Ti", "Ti", "Ti", "Ti", "Ti", "Ti", "Ti", "Ti", "Ti", "Ti", "Ti", "Ti", "Ti", "Ti", "Ti", "Ti", "Ti", "Ti", "Ti", "Ti", "Ti", "Ti", "Ti", "Ti", "Ti", "Ti", "Ti", "Ti", "Ti", "Ti", "Ti", "Ti", "Ti", "Ti", "Ti", "Ti", "Ti", "Ti", "Ti", "Ti", "Ti", "Ti", "Ti", "Ti", "Ti", "Ti", "Ti", "Ti", "Ti", "Ti", "Ti", "Ti", "Ti", "Ti", "Ti", "Ti", "Ti", "Ti", "Ti", "Ti", "Ti", "Ti", "Ti", "Ti", "Ti", "Ti", "Ti", "Ti", "Pb", "Ti", "Ti", "Ti", "Ti", "Ti", "Ti", "Ti", "Ti", "Ti", "Ti", "Ti", "Ti"], "cell": [[8.8053, 0.0, 0.0], [-1.46755, 5.287906, 0.0], [-0.073378, 0.969449, 31.313173]], "positions": [[3.502386, 5.409013, 23.708523], [3.497399, 1.725865, 25.563014], [2.016437, 4.24002, 25.860259], [0.554257, 2.969686, 27.983617], [3.49059, 5.759936, 27.960595], [2.025727, 4.268522, 30.096792], [0.55702, 1.739599, 30.374641], [3.562489, 4.535835, 1.009571], [2.095051, 2.002745, 1.289578], [0.627983, 0.511429, 3.425469], [3.556959, 3.305194, 3.396592], [2.090796, 2.039192, 5.500111], [3.554556, 4.547067, 5.816028], [0.618235, 0.837595, 7.710921], [2.035909, 2.987806, 23.303081], [0.611519, 1.383156, 21.388339], [3.461324, 4.153652, 21.03535], [2.040077, 2.524712, 19.175092], [2.036356, 5.351539, 18.764829], [3.535997, 3.728282, 16.94487], [2.052641, 1.295437, 16.565945], [2.056796, 4.935081, 14.731574], [0.594207, 2.492261, 14.351369], [2.066475, 0.854339, 12.512903], [2.073247, 3.703372, 12.138477], [0.606038, 2.072459, 10.286335], [3.548978, 4.911424, 9.927641], [2.082489, 3.303289, 8.051963], [6.428744, 5.384058, 23.681669], [6.434462, 1.749304, 25.593371], [4.961552, 4.251537, 25.88019], [3.48807, 2.970102, 27.986717], [6.433483, 5.767538, 27.97676], [4.956633, 4.271797, 30.095702], [3.493294, 1.737888, 30.375373], [6.499508, 4.535494, 1.006529], [5.029146, 2.003245, 1.289576], [3.562349, 0.511407, 3.424944], [6.491965, 3.306132, 3.396063], [5.025801, 2.038978, 5.499139], [6.489731, 4.547173, 5.816575], [3.554404, 0.836878, 7.711869], [4.949785, 2.969754, 23.367231], [3.457481, 1.371269, 21.380847], [6.477497, 4.194273, 21.038174], [4.926113, 2.569185, 19.185073], [4.978599, 5.347447, 18.77912], [6.451356, 3.704864, 16.983079], [4.98985, 1.281161, 16.586457], [4.995892, 4.932813, 14.738533], [3.533173, 2.494315, 14.353228], [5.00433, 0.854749, 12.516452], [5.011563, 3.701652, 12.144596], [3.542955, 2.071684, 10.287176], [6.482299, 4.911094, 9.925854], [5.016177, 3.303837, 8.049461], [0.566467, 5.461485, 23.626831], [0.553912, 1.727864, 25.558548], [-0.899243, 4.248117, 25.867369], [6.426368, 2.97572, 27.998143], [0.561641, 5.763433, 27.96563], [-0.910173, 4.270396, 30.098806], [6.423798, 1.739606, 30.383246], [0.628155, 4.535759, 1.006918], [7.966412, 2.003032, 1.291926], [6.496885, 0.511539, 3.424156], [0.622735, 3.306117, 3.396198], [7.960582, 2.039222, 5.498197], [0.619515, 4.547014, 5.817033], [6.488319, 0.837099, 7.710363], [7.92454, 3.011977, 23.343227], [6.43525, 1.344881, 21.430046], [0.584865, 4.221277, 21.039482], [7.966693, 2.53396, 19.173106], [-0.87191, 5.352605, 18.802576], [0.566686, 3.723413, 16.929235], [7.932723, 1.270171, 16.591544], [-0.879786, 4.932355, 14.730357], [6.46983, 2.49326, 14.372544], [7.93257, 0.855702, 12.511856], [-0.86552, 3.701238, 12.140279], [6.476769, 2.072712, 10.282669], [0.611773, 4.911713, 9.925048], [-0.853515, 3.304057, 8.049401]]}, "relaxed_by_dft_angstrom": {"symbols": ["Ti", "Ti", "Ti", "Ti", "Ti", "Ti", "Ti", "Ti", "Ti", "Ti", "Ti", "Ti", "Ti", "Ti", "Ti", "Ti", "Ti", "Ti", "Ti", "Ti", "Ti", "Ti", "Ti", "Ti", "Ti", "Ti", "Ti", "Ti", "Ti", "Ti", "Ti", "Ti", "Ti", "Ti", "Ti", "Ti", "Ti", "Ti", "Ti", "Ti", "Ti", "Ti", "Ti", "Ti", "Ti", "Ti", "Ti", "Ti", "Ti", "Ti", "Ti", "Ti", "Ti", "Ti", "Ti", "Ti", "Ti", "Ti", "Ti", "Ti", "Ti", "Ti", "Ti", "Ti", "Ti", "Ti", "Ti", "Ti", "Ti", "Ti", "Ti", "Pb", "Ti", "Ti", "Ti", "Ti", "Ti", "Ti", "Ti", "Ti", "Ti", "Ti", "Ti", "Ti"], "cell": [[8.8053, 0.0, 0.0], [-1.46755, 5.287906, 0.0], [-0.073378, 0.969449, 31.313173]], "positions": [[3.50161, 5.409998, 23.691073], [3.500263, 1.727482, 25.575638], [2.021696, 4.228005, 25.857315], [0.556292, 2.97483, 27.979724], [3.481265, 5.761961, 27.983431], [2.020828, 4.271063, 30.10514], [0.554145, 1.737812, 30.375104], [3.560308, 4.538438, 1.010162], [2.089094, 2.007094, 1.2917], [0.620851, 0.518087, 3.426079], [3.557061, 3.309688, 3.396321], [2.087588, 2.045943, 5.498548], [3.550324, 4.553077, 5.815519], [0.614225, 0.844155, 7.709339], [2.043317, 2.990398, 23.296073], [0.599681, 1.3938, 21.394073], [3.441459, 4.154919, 20.995686], [2.033396, 2.522453, 19.157457], [2.031256, 5.345551, 18.756089], [3.527786, 3.719567, 16.944898], [2.054012, 1.285298, 16.562474], [2.058557, 4.922603, 14.734925], [0.592264, 2.484917, 14.352992], [2.065473, 0.856231, 12.509983], [2.070135, 3.705269, 12.140063], [0.605011, 2.07583, 10.285769], [3.546135, 4.916284, 9.925673], [2.07871, 3.310314, 8.049919], [6.440646, 5.388134, 23.680387], [6.432856, 1.732194, 25.618858], [4.957283, 4.233751, 25.911684], [3.483931, 2.972234, 27.987343], [6.433845, 5.761376, 27.980895], [4.957926, 4.270297, 30.0941], [3.487285, 1.738998, 30.380988], [6.49811, 4.538457, 1.008928], [5.025898, 2.006902, 1.287534], [3.55701, 0.517797, 3.423488], [6.491581, 3.309856, 3.39559], [5.021792, 2.046502, 5.497843], [6.485877, 4.553131, 5.815182], [3.550439, 0.843798, 7.71066], [4.963795, 2.959723, 23.41348], [3.484097, 1.372766, 21.390195], [6.515666, 4.194796, 21.030732], [4.940392, 2.570552, 19.185053], [4.986959, 5.342472, 18.765141], [6.45448, 3.700639, 16.970143], [4.985923, 1.268995, 16.592958], [4.992055, 4.932214, 14.740112], [3.537331, 2.487455, 14.356368], [5.005054, 0.853018, 12.512365], [5.007861, 3.700544, 12.145814], [3.53939, 2.076361, 10.286517], [6.477795, 4.917904, 9.925764], [5.013383, 3.310221, 8.048921], [0.563991, 5.453807, 23.631988], [0.557816, 1.737134, 25.561051], [-0.903731, 4.248597, 25.871574], [6.434363, 2.971853, 28.000058], [0.560271, 5.764888, 27.970055], [-0.909963, 4.270168, 30.101127], [6.423327, 1.737119, 30.386392], [0.625159, 4.540579, 1.010637], [7.964048, 2.005961, 1.290984], [6.49099, 0.517703, 3.422792], [0.621396, 3.310831, 3.396776], [7.95678, 2.046852, 5.498324], [0.616102, 4.55249, 5.81778], [6.48505, 0.843316, 7.708731], [7.937199, 3.003653, 23.354652], [6.434206, 1.334003, 21.431863], [0.601325, 4.233235, 21.012208], [7.963044, 2.521492, 19.167136], [-0.854857, 5.342117, 18.784284], [0.576664, 3.721155, 16.924287], [7.939964, 1.256682, 16.58609], [-0.876338, 4.925628, 14.729235], [6.466556, 2.490875, 14.36514], [7.930283, 0.854233, 12.512169], [-0.865401, 3.702306, 12.1382], [6.473672, 2.078827, 10.281794], [0.609421, 4.915583, 9.924402], [-0.858249, 3.31062, 8.050034]]}}, {"cell": "clean Σ7(0001) twist boundary", "k_mesh": [5, 5, 1], "energy_eV": -210364.32520815844, "stress_GPa": [[0.4088, 0.0046, 0.0438], [0.0046, 0.4026, -0.0083], [0.0438, -0.0083, -0.0734]], "total_site_moment_bohr_magnetons": 0.0, "start_made_by": "relaxation in the learned potential PET-MAD", "start_angstrom": {"symbols": ["Ti", "Ti", "Ti", "Ti", "Ti", "Ti", "Ti", "Ti", "Ti", "Ti", "Ti", "Ti", "Ti", "Ti", "Ti", "Ti", "Ti", "Ti", "Ti", "Ti", "Ti", "Ti", "Ti", "Ti", "Ti", "Ti", "Ti", "Ti", "Ti", "Ti", "Ti", "Ti", "Ti", "Ti", "Ti", "Ti", "Ti", "Ti", "Ti", "Ti", "Ti", "Ti", "Ti", "Ti", "Ti", "Ti", "Ti", "Ti", "Ti", "Ti", "Ti", "Ti", "Ti", "Ti", "Ti", "Ti", "Ti", "Ti", "Ti", "Ti", "Ti", "Ti", "Ti", "Ti", "Ti", "Ti", "Ti", "Ti", "Ti", "Ti", "Ti", "Ti", "Ti", "Ti", "Ti", "Ti", "Ti", "Ti", "Ti", "Ti", "Ti", "Ti", "Ti", "Ti"], "cell": [[7.33775, 2.541871, 0.0], [1.46755, 7.625613, 0.0], [-0.807153, 4.109358, 27.962689]], "positions": [[0.026623, 4.550749, 22.176398], [5.825414, 6.242931, 24.492771], [1.443164, 7.153359, 22.154396], [-0.039264, 6.23098, 24.472934], [2.839313, 9.519885, 22.172895], [1.373653, 8.772107, 24.494245], [2.772875, 4.527202, 22.146873], [2.87773, 11.276286, 24.491378], [4.385766, 6.988224, 22.151148], [2.867953, 6.221687, 24.470263], [5.801226, 9.612466, 22.259482], [4.328165, 8.735731, 24.47146], [7.204472, 12.22364, 22.175711], [5.783534, 11.327519, 24.471704], [-0.05712, 4.52746, 26.816563], [8.087363, 9.731562, 1.180415], [1.414667, 7.071048, 26.822029], [0.752149, 2.10999, 1.174958], [2.874695, 9.606024, 26.821847], [2.220345, 4.650887, 1.187647], [4.339095, 12.153985, 26.8162], [3.68633, 7.198532, 1.180938], [4.343913, 7.060491, 26.81604], [3.691148, 2.105037, 1.180778], [5.809898, 9.608135, 26.809331], [5.155548, 4.652999, 1.175131], [7.278094, 12.149033, 26.82202], [6.615577, 7.187975, 1.174949], [2.20483, 8.016091, 3.504207], [8.003621, 9.708273, 5.82058], [2.246709, 2.931503, 3.525274], [0.825771, 2.035382, 5.821267], [3.702078, 5.523291, 3.525518], [2.229017, 4.646557, 5.737496], [5.16229, 8.037336, 3.526715], [3.644477, 7.270799, 5.84583], [5.152513, 2.982736, 3.5056], [5.257368, 9.73182, 5.850105], [6.65659, 5.486916, 3.502733], [5.19093, 4.739137, 5.824083], [8.069507, 8.028043, 3.524044], [6.587079, 7.105664, 5.842582], [1.187914, 5.883676, 19.805427], [6.852117, 8.249996, 17.506863], [4.00826, 4.930708, 19.802612], [2.271343, 4.645324, 17.484077], [0.864103, 8.848567, 19.831449], [6.462654, 11.196822, 17.506618], [3.422934, 7.851151, 19.801925], [1.804136, 7.528878, 17.486944], [6.150036, 6.64869, 19.827175], [4.536603, 6.490963, 17.485551], [3.073543, 10.793614, 19.823926], [-0.062819, 2.831692, 17.508059], [5.809677, 9.610839, 19.71884], [4.107738, 9.386911, 17.505388], [1.18703, 5.976793, 15.156475], [6.843214, 8.282229, 12.840503], [3.912207, 4.888755, 15.156302], [2.230226, 4.648986, 12.827987], [8.110665, 11.428146, 15.162122], [6.428339, 11.178031, 12.840684], [3.492051, 7.798444, 15.161759], [1.814521, 7.558761, 12.834696], [6.215722, 6.700261, 15.162282], [4.538192, 6.460579, 12.835219], [1.601905, 3.080992, 15.156294], [-0.080422, 2.830876, 12.834856], [5.800017, 9.610037, 15.168991], [4.118037, 9.370268, 12.840676], [1.178126, 6.009026, 10.490115], [6.842329, 8.375347, 8.191551], [3.922505, 4.872112, 10.49159], [2.220566, 4.648183, 8.278138], [8.093062, 11.42733, 10.488919], [4.9567, 3.465408, 8.173052], [3.493641, 7.768059, 10.511427], [1.880207, 7.610332, 8.169803], [6.226108, 6.730145, 10.510034], [4.607309, 6.407872, 8.195053], [1.567589, 3.0622, 10.49036], [7.16614, 5.410455, 8.165529], [5.7589, 9.613698, 10.512901], [4.021983, 9.328314, 8.194366]]}, "relaxed_by_dft_angstrom": {"symbols": ["Ti", "Ti", "Ti", "Ti", "Ti", "Ti", "Ti", "Ti", "Ti", "Ti", "Ti", "Ti", "Ti", "Ti", "Ti", "Ti", "Ti", "Ti", "Ti", "Ti", "Ti", "Ti", "Ti", "Ti", "Ti", "Ti", "Ti", "Ti", "Ti", "Ti", "Ti", "Ti", "Ti", "Ti", "Ti", "Ti", "Ti", "Ti", "Ti", "Ti", "Ti", "Ti", "Ti", "Ti", "Ti", "Ti", "Ti", "Ti", "Ti", "Ti", "Ti", "Ti", "Ti", "Ti", "Ti", "Ti", "Ti", "Ti", "Ti", "Ti", "Ti", "Ti", "Ti", "Ti", "Ti", "Ti", "Ti", "Ti", "Ti", "Ti", "Ti", "Ti", "Ti", "Ti", "Ti", "Ti", "Ti", "Ti", "Ti", "Ti", "Ti", "Ti", "Ti", "Ti"], "cell": [[7.33775, 2.541871, 0.0], [1.46755, 7.625613, 0.0], [-0.807153, 4.109358, 27.962689]], "positions": [[0.007538, 4.531087, 22.194856], [5.830472, 6.239214, 24.503041], [1.451933, 7.139139, 22.212168], [-0.025719, 6.205534, 24.46635], [2.840224, 9.545436, 22.193443], [1.378052, 8.770845, 24.504069], [2.784829, 4.533236, 22.210653], [2.882158, 11.272352, 24.502992], [4.376082, 6.989799, 22.211891], [2.869798, 6.218972, 24.490351], [5.806058, 9.609981, 22.290383], [4.308313, 8.737464, 24.465899], [7.233891, 12.211301, 22.194242], [5.804477, 11.345759, 24.466899], [-0.050602, 4.526741, 26.825124], [8.080845, 9.732282, 1.171854], [1.408092, 7.073894, 26.839852], [0.749481, 2.105907, 1.159146], [2.868053, 9.599207, 26.83786], [2.221505, 4.652288, 1.194995], [4.342495, 12.149384, 26.834923], [3.684075, 7.195319, 1.170644], [4.346168, 7.063703, 26.826334], [3.687748, 2.109639, 1.162055], [5.808738, 9.606734, 26.801983], [5.16219, 4.659815, 1.159118], [7.280762, 12.153115, 26.837832], [6.622151, 7.185128, 1.157126], [2.199771, 8.019809, 3.493937], [8.022705, 9.727936, 5.802122], [2.225766, 2.913264, 3.530079], [0.796352, 2.047722, 5.802736], [3.72193, 5.521559, 3.531079], [2.224185, 4.649041, 5.706595], [5.160445, 8.040051, 3.506627], [3.654161, 7.269223, 5.785087], [5.148085, 2.986671, 3.493986], [5.245414, 9.725786, 5.786325], [6.652191, 5.488178, 3.492909], [5.190019, 4.713587, 5.803535], [8.055962, 8.053489, 3.530628], [6.578311, 7.119883, 5.78481], [1.196551, 5.907739, 19.784879], [6.871194, 8.244237, 17.512423], [3.976363, 4.930169, 19.78408], [2.26679, 4.645786, 17.474254], [0.855242, 8.858607, 19.767669], [6.449977, 11.221532, 17.511423], [3.433357, 7.825809, 19.783466], [1.798564, 7.526868, 17.47533], [6.159613, 6.646559, 19.766432], [4.530526, 6.489388, 17.475281], [3.060123, 10.783664, 19.766154], [-0.06554, 2.829856, 17.487971], [5.804268, 9.610326, 19.68794], [4.085717, 9.368309, 17.511972], [1.190667, 5.967999, 15.140462], [6.839576, 8.291023, 12.856516], [3.911244, 4.893536, 15.140491], [2.229669, 4.650717, 12.820639], [8.1058, 11.425136, 15.143399], [6.421177, 11.177827, 12.858508], [3.485732, 7.800195, 15.153199], [1.815423, 7.554941, 12.844989], [6.21482, 6.704081, 15.151989], [4.544511, 6.458828, 12.843779], [1.609066, 3.081195, 15.13847], [-0.075557, 2.833887, 12.853579], [5.800575, 9.608305, 15.176339], [4.118999, 9.365486, 12.856487], [1.159049, 6.014785, 10.484555], [6.833692, 8.351283, 8.212099], [3.944527, 4.890713, 10.485006], [2.225975, 4.648697, 8.309038], [8.095783, 11.429166, 10.509007], [4.970121, 3.475358, 8.230824], [3.499718, 7.769634, 10.521697], [1.87063, 7.612464, 8.230546], [6.23168, 6.732154, 10.521648], [4.596886, 6.433213, 8.213512], [1.580266, 3.03749, 10.485555], [7.175001, 5.400415, 8.229309], [5.763454, 9.613237, 10.522724], [4.05388, 9.328853, 8.212898]]}}, {"cell": "Σ7(0001) twist boundary with one Pb", "site": "in place of one Ti, 0.1 Å from site 3, with like sites only 2.95 Å apart, 12 neighbours at 2.85–3.05 Å and the next at 4.05", "energy_from_the_grain_eV": -0.486, "k_mesh": [5, 5, 1], "energy_eV": -219781.43293051113, "stress_GPa": [[0.0008, 0.0825, -0.3714], [0.0825, 0.0962, 0.0801], [-0.3714, 0.0801, -0.7479]], "total_site_moment_bohr_magnetons": 0.0, "start_made_by": "relaxation in the learned potential PET-MAD", "start_angstrom": {"symbols": ["Ti", "Ti", "Ti", "Ti", "Ti", "Ti", "Ti", "Ti", "Ti", "Ti", "Ti", "Ti", "Ti", "Ti", "Ti", "Ti", "Ti", "Ti", "Ti", "Ti", "Ti", "Ti", "Ti", "Ti", "Ti", "Ti", "Ti", "Ti", "Ti", "Ti", "Ti", "Ti", "Ti", "Ti", "Ti", "Ti", "Ti", "Ti", "Ti", "Ti", "Ti", "Ti", "Ti", "Ti", "Ti", "Ti", "Ti", "Ti", "Pb", "Ti", "Ti", "Ti", "Ti", "Ti", "Ti", "Ti", "Ti", "Ti", "Ti", "Ti", "Ti", "Ti", "Ti", "Ti", "Ti", "Ti", "Ti", "Ti", "Ti", "Ti", "Ti", "Ti", "Ti", "Ti", "Ti", "Ti", "Ti", "Ti", "Ti", "Ti", "Ti", "Ti", "Ti", "Ti"], "cell": [[7.33775, 2.541871, 0.0], [1.46755, 7.625613, 0.0], [-0.807153, 4.109358, 27.962689]], "positions": [[0.076762, 4.530321, 22.16213], [5.938299, 6.205883, 24.543648], [1.507991, 7.102599, 22.245941], [0.056807, 6.181279, 24.492726], [2.944597, 9.577756, 22.331511], [1.452319, 8.735873, 24.510946], [2.865777, 4.469372, 22.28736], [2.958024, 11.274594, 24.553071], [4.505868, 6.995588, 22.370272], [2.940256, 6.218719, 24.511915], [5.961288, 9.629144, 22.33112], [4.407824, 8.751843, 24.509482], [7.330589, 12.239273, 22.160954], [5.908193, 11.358497, 24.48947], [0.022764, 4.522133, 26.859652], [8.139572, 9.724224, 1.193582], [1.483429, 7.058162, 26.867992], [0.810148, 2.100667, 1.183025], [2.935279, 9.584042, 26.876373], [2.285187, 4.643409, 1.21749], [4.425666, 12.138431, 26.865992], [3.746486, 7.186668, 1.195475], [4.422243, 7.052285, 26.864101], [3.74823, 2.102305, 1.184545], [5.883467, 9.603923, 26.830342], [5.223843, 4.648958, 1.181841], [7.361851, 12.138033, 26.862911], [6.682242, 7.177254, 1.176913], [2.24573, 8.008897, 3.508688], [8.053311, 9.70656, 5.797001], [2.271879, 2.903155, 3.544729], [0.825352, 2.043907, 5.811745], [3.775653, 5.515017, 3.551191], [2.269814, 4.636859, 5.715045], [5.205673, 8.034064, 3.521784], [3.68686, 7.267541, 5.795339], [5.190997, 2.975726, 3.515647], [5.275942, 9.712692, 5.813537], [6.696157, 5.475213, 3.503568], [5.23354, 4.697674, 5.823136], [8.10818, 8.040244, 3.539406], [6.622775, 7.114358, 5.7718], [1.078566, 5.865103, 19.73228], [6.80497, 8.284111, 17.462612], [3.859518, 4.866092, 19.782277], [2.167664, 4.614609, 17.450715], [0.67769, 8.920791, 19.665515], [6.351617, 11.229311, 17.494927], [3.382501, 7.802836, 19.858476], [1.711753, 7.552091, 17.423477], [6.148932, 6.676493, 19.74732], [4.447368, 6.474415, 17.439472], [2.946907, 10.802596, 19.798067], [-0.165033, 2.878517, 17.451765], [5.788733, 9.620521, 19.696862], [4.017635, 9.379498, 17.462053], [1.125602, 5.983899, 15.109007], [6.783669, 8.304141, 12.835096], [3.841002, 4.911061, 15.118615], [2.171192, 4.659173, 12.803775], [8.030017, 11.435819, 15.115012], [6.363411, 11.191914, 12.84582], [3.415328, 7.81311, 15.173031], [1.757344, 7.567902, 12.825929], [6.132448, 6.725523, 15.121283], [4.483648, 6.473718, 12.82795], [1.535184, 3.083827, 15.114531], [-0.13705, 2.848218, 12.835137], [5.723279, 9.631503, 15.149224], [4.05732, 9.375228, 12.837893], [1.111783, 6.031524, 10.471797], [6.795106, 8.357044, 8.198819], [3.896319, 4.903235, 10.479655], [2.186882, 4.662762, 8.305171], [8.055652, 11.440583, 10.500209], [4.932938, 3.488449, 8.252941], [3.454819, 7.780317, 10.515266], [1.847128, 7.630131, 8.222971], [6.189823, 6.742448, 10.508039], [4.569102, 6.43243, 8.221113], [1.537318, 3.051562, 10.478748], [7.14954, 5.405212, 8.21475], [5.719243, 9.62088, 10.519276], [4.029166, 9.342861, 8.214697]]}, "relaxed_by_dft_angstrom": {"symbols": ["Ti", "Ti", "Ti", "Ti", "Ti", "Ti", "Ti", "Ti", "Ti", "Ti", "Ti", "Ti", "Ti", "Ti", "Ti", "Ti", "Ti", "Ti", "Ti", "Ti", "Ti", "Ti", "Ti", "Ti", "Ti", "Ti", "Ti", "Ti", "Ti", "Ti", "Ti", "Ti", "Ti", "Ti", "Ti", "Ti", "Ti", "Ti", "Ti", "Ti", "Ti", "Ti", "Ti", "Ti", "Ti", "Ti", "Ti", "Ti", "Pb", "Ti", "Ti", "Ti", "Ti", "Ti", "Ti", "Ti", "Ti", "Ti", "Ti", "Ti", "Ti", "Ti", "Ti", "Ti", "Ti", "Ti", "Ti", "Ti", "Ti", "Ti", "Ti", "Ti", "Ti", "Ti", "Ti", "Ti", "Ti", "Ti", "Ti", "Ti", "Ti", "Ti", "Ti", "Ti"], "cell": [[7.33775, 2.541871, 0.0], [1.46755, 7.625613, 0.0], [-0.807153, 4.109358, 27.962689]], "positions": [[0.111839, 4.512366, 22.123009], [5.963211, 6.190651, 24.539499], [1.540007, 7.079916, 22.237696], [0.077547, 6.155133, 24.508826], [2.971992, 9.562787, 22.304034], [1.463744, 8.716749, 24.503698], [2.929977, 4.435494, 22.347896], [2.956771, 11.262261, 24.555966], [4.558365, 7.001407, 22.324434], [2.968447, 6.230527, 24.509549], [6.035595, 9.623269, 22.330631], [4.446573, 8.760176, 24.492576], [7.323684, 12.237206, 22.180907], [5.942896, 11.325914, 24.51901], [0.032778, 4.512785, 26.86267], [8.143676, 9.723836, 1.191294], [1.490732, 7.053347, 26.866378], [0.819876, 2.09483, 1.188114], [2.951253, 9.574301, 26.868392], [2.290436, 4.640516, 1.214864], [4.432046, 12.135813, 26.868189], [3.756003, 7.179379, 1.190954], [4.439942, 7.048938, 26.853726], [3.755742, 2.098607, 1.183549], [5.901427, 9.591358, 26.842297], [5.227962, 4.642405, 1.182804], [7.383442, 12.133759, 26.864352], [6.688183, 7.17514, 1.181175], [2.249942, 8.008741, 3.508982], [8.05857, 9.714302, 5.802997], [2.276882, 2.907944, 3.540742], [0.83168, 2.046978, 5.809131], [3.775967, 5.514881, 3.546231], [2.268111, 4.644369, 5.714902], [5.204616, 8.037699, 3.525655], [3.691326, 7.272868, 5.793065], [5.195177, 2.976329, 3.514878], [5.280461, 9.720351, 5.808989], [6.700349, 5.476742, 3.502493], [5.231209, 4.705625, 5.822518], [8.108048, 8.042648, 3.539301], [6.621421, 7.118974, 5.777496], [1.033134, 5.882091, 19.713303], [6.766569, 8.313085, 17.428613], [3.8034, 4.868691, 19.850869], [2.149512, 4.620229, 17.438613], [0.653718, 8.958795, 19.713311], [6.325519, 11.243535, 17.479579], [3.336217, 7.83605, 19.893076], [1.675843, 7.580116, 17.419234], [6.094177, 6.719564, 19.744243], [4.406635, 6.445121, 17.448604], [2.903281, 10.797454, 19.783162], [-0.174293, 2.90167, 17.437057], [5.765837, 9.634258, 19.718514], [4.033341, 9.397256, 17.44575], [1.1186, 5.977268, 15.115085], [6.778239, 8.29947, 12.827585], [3.826322, 4.899881, 15.124554], [2.165843, 4.65861, 12.800708], [8.013919, 11.442091, 15.118168], [6.360154, 11.19473, 12.822821], [3.410938, 7.809154, 15.184746], [1.753325, 7.568765, 12.833503], [6.116161, 6.727492, 15.133913], [4.47498, 6.47662, 12.833819], [1.522331, 3.082007, 15.117347], [-0.143214, 2.849753, 12.829711], [5.72576, 9.642261, 15.136218], [4.05017, 9.371101, 12.837701], [1.110356, 6.026548, 10.476258], [6.794318, 8.356017, 8.197179], [3.893986, 4.899174, 10.477213], [2.183544, 4.658086, 8.30329], [8.059107, 11.439915, 10.493518], [4.932688, 3.488476, 8.238259], [3.450293, 7.776991, 10.51438], [1.837893, 7.625705, 8.2291], [6.183793, 6.738093, 10.507511], [4.559372, 6.432741, 8.219447], [1.534562, 3.052217, 10.481504], [7.14146, 5.406371, 8.212775], [5.716252, 9.618421, 10.515749], [4.020953, 9.341409, 8.215108]]}}, {"cell": "Σ7(0001) twist boundary with one Pb", "site": "in place of one Ti, 0.2 Å from site 2, with like sites only 2.93 Å apart, 12 neighbours at 2.86–3.05 Å and the next at 4.02", "energy_from_the_grain_eV": -0.426, "k_mesh": [5, 5, 1], "energy_eV": -219781.3750196695, "stress_GPa": [[0.0245, 0.0067, -0.0486], [0.0067, 0.0862, 0.4274], [-0.0486, 0.4274, -0.6923]], "total_site_moment_bohr_magnetons": 0.0, "start_made_by": "relaxation in the learned potential PET-MAD", "start_angstrom": {"symbols": ["Ti", "Ti", "Ti", "Ti", "Ti", "Ti", "Ti", "Ti", "Ti", "Ti", "Ti", "Ti", "Ti", "Ti", "Ti", "Ti", "Ti", "Ti", "Ti", "Ti", "Ti", "Ti", "Ti", "Ti", "Ti", "Ti", "Ti", "Ti", "Ti", "Ti", "Ti", "Ti", "Ti", "Ti", "Ti", "Ti", "Ti", "Ti", "Ti", "Ti", "Ti", "Ti", "Ti", "Ti", "Ti", "Ti", "Ti", "Ti", "Ti", "Ti", "Ti", "Ti", "Ti", "Ti", "Ti", "Ti", "Ti", "Ti", "Ti", "Ti", "Ti", "Ti", "Ti", "Ti", "Ti", "Ti", "Ti", "Ti", "Ti", "Ti", "Ti", "Ti", "Ti", "Ti", "Ti", "Pb", "Ti", "Ti", "Ti", "Ti", "Ti", "Ti", "Ti", "Ti"], "cell": [[7.33775, 2.541871, 0.0], [1.46755, 7.625613, 0.0], [-0.807153, 4.109358, 27.962689]], "positions": [[-0.00295, 4.562367, 22.206728], [5.815649, 6.274904, 24.501371], [1.439542, 7.154357, 22.222793], [-0.046463, 6.245675, 24.466332], [2.828156, 9.563804, 22.192075], [1.361205, 8.809333, 24.501378], [2.773112, 4.558927, 22.200705], [2.869983, 11.309834, 24.495606], [4.373259, 7.007255, 22.221237], [2.853312, 6.255099, 24.488285], [5.793999, 9.64147, 22.291835], [4.290259, 8.772945, 24.460247], [7.23395, 12.232614, 22.190707], [5.787633, 11.386766, 24.462534], [-0.070194, 4.574375, 26.813632], [8.061675, 9.80203, 1.154192], [1.389528, 7.123093, 26.82932], [0.719363, 2.163236, 1.131401], [2.844737, 9.649579, 26.822397], [2.182828, 4.720839, 1.170687], [4.320682, 12.199296, 26.823863], [3.656362, 7.263968, 1.158804], [4.326567, 7.115729, 26.817735], [3.668489, 2.16865, 1.137497], [5.784549, 9.65765, 26.790736], [5.125548, 4.726581, 1.134654], [7.254693, 12.202102, 26.825925], [6.594248, 7.253273, 1.146906], [2.178669, 8.090441, 3.491238], [8.022225, 9.81308, 5.766768], [2.199419, 2.999689, 3.478832], [0.815576, 2.144063, 5.742637], [3.663529, 5.593345, 3.48966], [2.124246, 4.761857, 5.668522], [5.11835, 8.066983, 3.505363], [3.612649, 7.31148, 5.835085], [5.13362, 3.054601, 3.48505], [5.163669, 9.786817, 5.64559], [6.6409, 5.574407, 3.460821], [5.162566, 4.811637, 5.67283], [7.990343, 8.140913, 3.523287], [6.515892, 7.178806, 5.845417], [1.220973, 5.893213, 19.80487], [6.894095, 8.208822, 17.53571], [3.996424, 4.904116, 19.789988], [2.287225, 4.614034, 17.492837], [0.867047, 8.841494, 19.78031], [6.468065, 11.185416, 17.525351], [3.446018, 7.808763, 19.793159], [1.819082, 7.495343, 17.496142], [6.178302, 6.618083, 19.791169], [4.551546, 6.45867, 17.499347], [3.084385, 10.762389, 19.766344], [-0.048366, 2.795965, 17.507859], [5.825927, 9.580474, 19.701667], [4.106132, 9.334884, 17.53136], [1.22073, 5.922241, 15.172451], [6.867481, 8.24101, 12.903987], [3.94237, 4.849559, 15.171262], [2.266777, 4.572456, 12.862872], [8.131581, 11.377318, 15.172259], [6.457092, 11.121182, 12.85351], [3.515835, 7.755866, 15.17926], [1.854223, 7.495661, 12.885835], [6.24252, 6.661471, 15.183143], [4.567862, 6.397066, 12.877618], [1.634204, 3.032833, 15.168175], [-0.04344, 2.771297, 12.887801], [5.826759, 9.568614, 15.205359], [4.153547, 9.304441, 12.884833], [1.234057, 5.89843, 10.555459], [6.926418, 8.195031, 8.316913], [3.962011, 4.844, 10.551657], [2.217164, 4.553479, 8.293955], [8.145135, 11.353984, 10.583098], [4.98726, 3.440148, 8.186163], [3.553468, 7.723001, 10.553424], [1.947536, 7.436294, 8.315012], [6.270946, 6.668549, 10.575622], [4.632513, 6.442305, 8.232168], [1.585141, 2.958052, 10.505508], [7.240306, 5.3589, 8.216754], [5.805363, 9.54261, 10.578502], [4.049802, 9.233267, 8.195558]]}, "relaxed_by_dft_angstrom": {"symbols": ["Ti", "Ti", "Ti", "Ti", "Ti", "Ti", "Ti", "Ti", "Ti", "Ti", "Ti", "Ti", "Ti", "Ti", "Ti", "Ti", "Ti", "Ti", "Ti", "Ti", "Ti", "Ti", "Ti", "Ti", "Ti", "Ti", "Ti", "Ti", "Ti", "Ti", "Ti", "Ti", "Ti", "Ti", "Ti", "Ti", "Ti", "Ti", "Ti", "Ti", "Ti", "Ti", "Ti", "Ti", "Ti", "Ti", "Ti", "Ti", "Ti", "Ti", "Ti", "Ti", "Ti", "Ti", "Ti", "Ti", "Ti", "Ti", "Ti", "Ti", "Ti", "Ti", "Ti", "Ti", "Ti", "Ti", "Ti", "Ti", "Ti", "Ti", "Ti", "Ti", "Ti", "Ti", "Ti", "Pb", "Ti", "Ti", "Ti", "Ti", "Ti", "Ti", "Ti", "Ti"], "cell": [[7.33775, 2.541871, 0.0], [1.46755, 7.625613, 0.0], [-0.807153, 4.109358, 27.962689]], "positions": [[-0.003619, 4.57681, 22.207085], [5.818373, 6.286892, 24.5035], [1.439416, 7.167637, 22.21641], [-0.041912, 6.259263, 24.469682], [2.829466, 9.579137, 22.195038], [1.365594, 8.81954, 24.499763], [2.769945, 4.572211, 22.200686], [2.872876, 11.321746, 24.494203], [4.368112, 7.022417, 22.228614], [2.857721, 6.262709, 24.48352], [5.794593, 9.65353, 22.292931], [4.295447, 8.785029, 24.462276], [7.232638, 12.244603, 22.187818], [5.790721, 11.394792, 24.46482], [-0.065319, 4.592166, 26.816167], [8.079463, 9.833483, 1.156546], [1.396036, 7.137028, 26.828304], [0.725412, 2.189627, 1.131935], [2.853129, 9.669488, 26.825398], [2.186482, 4.748808, 1.156184], [4.324639, 12.218442, 26.823768], [3.659562, 7.288425, 1.159795], [4.32988, 7.135075, 26.826568], [3.679861, 2.186065, 1.144812], [5.787999, 9.675493, 26.800053], [5.122667, 4.752706, 1.145305], [7.259251, 12.224185, 26.820752], [6.600504, 7.282291, 1.140569], [2.203769, 8.1514, 3.517684], [8.034722, 9.847444, 5.777918], [2.201708, 3.074566, 3.466019], [0.850481, 2.219284, 5.742886], [3.614515, 5.644984, 3.502073], [2.109257, 4.829021, 5.689539], [5.112777, 8.073482, 3.514829], [3.616591, 7.360447, 5.882022], [5.155423, 3.073846, 3.483773], [5.142735, 9.847446, 5.660799], [6.658427, 5.628877, 3.464148], [5.157837, 4.855981, 5.662817], [8.001145, 8.172134, 3.50514], [6.528686, 7.220702, 5.817834], [1.218362, 5.879609, 19.809859], [6.893638, 8.19919, 17.531762], [3.997401, 4.887335, 19.787023], [2.288856, 4.604666, 17.487994], [0.862568, 8.828667, 19.777777], [6.468859, 11.167851, 17.522207], [3.448178, 7.793847, 19.799948], [1.822663, 7.485746, 17.496712], [6.175792, 6.606407, 19.793036], [4.553791, 6.446453, 17.499646], [3.077256, 10.752221, 19.764374], [-0.052861, 2.787331, 17.509019], [5.823492, 9.568209, 19.704091], [4.107859, 9.320978, 17.532519], [1.214015, 5.914663, 15.178916], [6.859143, 8.206156, 12.894933], [3.947947, 4.826509, 15.172323], [2.257675, 4.55336, 12.871408], [8.129476, 11.356138, 15.167729], [6.454297, 11.087014, 12.834144], [3.509411, 7.733806, 15.179953], [1.845786, 7.474437, 12.862801], [6.240911, 6.644178, 15.184373], [4.572273, 6.366528, 12.869263], [1.632264, 3.013878, 15.179349], [-0.042837, 2.749585, 12.882413], [5.823846, 9.550852, 15.201939], [4.159514, 9.292764, 12.879846], [1.238556, 5.832926, 10.575121], [6.93245, 8.170333, 8.279979], [3.931732, 4.794801, 10.564791], [2.21264, 4.477215, 8.286652], [8.122022, 11.361405, 10.560114], [4.972073, 3.380391, 8.103321], [3.55721, 7.687152, 10.594259], [1.941921, 7.37368, 8.320704], [6.27502, 6.624793, 10.575718], [4.633961, 6.361108, 8.242201], [1.578918, 2.929539, 10.539911], [7.209262, 5.29642, 8.20222], [5.817572, 9.495077, 10.571743], [4.032966, 9.182171, 8.192876]]}}, {"cell": "Σ7(0001) twist boundary with one Pb", "site": "in place of one Ti, 0.0 Å from site 7, with like sites only 2.86 Å apart, 12 neighbours at 2.95–2.99 Å and the next at 4.13", "energy_from_the_grain_eV": -0.117, "k_mesh": [5, 5, 1], "energy_eV": -219781.06221703163, "stress_GPa": [[0.0684, -0.0026, 0.0496], [-0.0026, 0.074, 0.0109], [0.0496, 0.0109, -0.778]], "total_site_moment_bohr_magnetons": 0.0, "start_made_by": "relaxation in the learned potential PET-MAD", "start_angstrom": {"symbols": ["Ti", "Ti", "Ti", "Ti", "Ti", "Ti", "Ti", "Ti", "Ti", "Ti", "Ti", "Ti", "Ti", "Ti", "Ti", "Ti", "Ti", "Ti", "Ti", "Pb", "Ti", "Ti", "Ti", "Ti", "Ti", "Ti", "Ti", "Ti", "Ti", "Ti", "Ti", "Ti", "Ti", "Ti", "Ti", "Ti", "Ti", "Ti", "Ti", "Ti", "Ti", "Ti", "Ti", "Ti", "Ti", "Ti", "Ti", "Ti", "Ti", "Ti", "Ti", "Ti", "Ti", "Ti", "Ti", "Ti", "Ti", "Ti", "Ti", "Ti", "Ti", "Ti", "Ti", "Ti", "Ti", "Ti", "Ti", "Ti", "Ti", "Ti", "Ti", "Ti", "Ti", "Ti", "Ti", "Ti", "Ti", "Ti", "Ti", "Ti", "Ti", "Ti", "Ti", "Ti"], "cell": [[7.33775, 2.541871, 0.0], [1.46755, 7.625613, 0.0], [-0.807153, 4.109358, 27.962689]], "positions": [[0.007787, 4.535928, 22.17767], [5.835256, 6.234482, 24.475504], [1.453223, 7.140469, 22.200627], [-0.031634, 6.218553, 24.440393], [2.832693, 9.544847, 22.170431], [1.380115, 8.774109, 24.525126], [2.786043, 4.532343, 22.195538], [2.885754, 11.276546, 24.48293], [4.379319, 6.979491, 22.188696], [2.864338, 6.212137, 24.475605], [5.798812, 9.609655, 22.268894], [4.2939, 8.734164, 24.43875], [7.23411, 12.206171, 22.176574], [5.797665, 11.35033, 24.451321], [-0.048097, 4.562502, 26.788245], [8.098058, 9.794296, 1.174824], [1.421024, 7.054926, 26.78668], [0.690255, 2.097285, 1.163255], [2.879287, 9.623162, 26.783685], [2.219292, 4.658695, 1.207496], [4.341211, 12.149225, 26.831904], [3.670569, 7.288087, 1.174509], [4.372358, 7.046783, 26.790818], [3.766831, 2.079167, 1.166542], [5.778837, 9.594304, 26.768757], [5.196778, 4.619696, 1.161781], [7.252354, 12.15549, 26.785237], [6.548526, 7.135554, 1.163287], [2.198681, 8.061077, 3.538577], [8.025175, 9.729821, 5.846415], [2.22679, 2.894808, 3.583646], [0.795, 2.062208, 5.842389], [3.733118, 5.541915, 3.585943], [2.215846, 4.654553, 5.705533], [5.153068, 8.043591, 3.525019], [3.657431, 7.269197, 5.813138], [5.172459, 2.969702, 3.538369], [5.233387, 9.726686, 5.806856], [6.612568, 5.477702, 3.539047], [5.175287, 4.71472, 5.843837], [8.022268, 8.066437, 3.588075], [6.567555, 7.131595, 5.815481], [1.210914, 5.908525, 19.78009], [6.880342, 8.242079, 17.512471], [3.989273, 4.929599, 19.780071], [2.275332, 4.645359, 17.474341], [0.870144, 8.858892, 19.769253], [6.457731, 11.221569, 17.510444], [3.443123, 7.828654, 19.773542], [1.805811, 7.526753, 17.475457], [6.173079, 6.642623, 19.758764], [4.537801, 6.489835, 17.475391], [3.077137, 10.779692, 19.755694], [-0.058138, 2.827769, 17.487801], [5.818345, 9.606928, 19.679687], [4.094485, 9.367523, 17.509485], [1.198661, 5.968297, 15.146941], [6.84556, 8.290131, 12.871265], [3.918929, 4.894626, 15.147239], [2.236137, 4.648909, 12.833565], [8.114457, 11.426278, 15.150491], [6.427458, 11.17775, 12.871827], [3.493767, 7.800859, 15.158512], [1.820537, 7.553419, 12.86007], [6.222236, 6.704499, 15.158091], [4.549777, 6.457242, 12.857536], [1.617166, 3.082614, 15.144312], [-0.067998, 2.832021, 12.867203], [5.809494, 9.609383, 15.182168], [4.125031, 9.365345, 12.870104], [1.168176, 6.010752, 10.504767], [6.841354, 8.345371, 8.248883], [3.947846, 4.888923, 10.501861], [2.232465, 4.645686, 8.322776], [8.100509, 11.42733, 10.529688], [4.978794, 3.467331, 8.255782], [3.505858, 7.771036, 10.54337], [1.877162, 7.607741, 8.265978], [6.237046, 6.730677, 10.543421], [4.600425, 6.434358, 8.242467], [1.586059, 3.039244, 10.502373], [7.175821, 5.397803, 8.260051], [5.769473, 9.612495, 10.542268], [4.062011, 9.326272, 8.242052]]}, "relaxed_by_dft_angstrom": {"symbols": ["Ti", "Ti", "Ti", "Ti", "Ti", "Ti", "Ti", "Ti", "Ti", "Ti", "Ti", "Ti", "Ti", "Ti", "Ti", "Ti", "Ti", "Ti", "Ti", "Pb", "Ti", "Ti", "Ti", "Ti", "Ti", "Ti", "Ti", "Ti", "Ti", "Ti", "Ti", "Ti", "Ti", "Ti", "Ti", "Ti", "Ti", "Ti", "Ti", "Ti", "Ti", "Ti", "Ti", "Ti", "Ti", "Ti", "Ti", "Ti", "Ti", "Ti", "Ti", "Ti", "Ti", "Ti", "Ti", "Ti", "Ti", "Ti", "Ti", "Ti", "Ti", "Ti", "Ti", "Ti", "Ti", "Ti", "Ti", "Ti", "Ti", "Ti", "Ti", "Ti", "Ti", "Ti", "Ti", "Ti", "Ti", "Ti", "Ti", "Ti", "Ti", "Ti", "Ti", "Ti"], "cell": [[7.33775, 2.541871, 0.0], [1.46755, 7.625613, 0.0], [-0.807153, 4.109358, 27.962689]], "positions": [[0.009346, 4.531769, 22.168831], [5.84129, 6.236776, 24.474866], [1.454286, 7.141684, 22.197778], [-0.02107, 6.215977, 24.43812], [2.835441, 9.545593, 22.174106], [1.375973, 8.766949, 24.52405], [2.781068, 4.533547, 22.183648], [2.889737, 11.271427, 24.48021], [4.374809, 6.981164, 22.188692], [2.866957, 6.216677, 24.464441], [5.802052, 9.608378, 22.266478], [4.30238, 8.733692, 24.438119], [7.234346, 12.20286, 22.177702], [5.803144, 11.353744, 24.443045], [-0.047845, 4.563657, 26.772652], [8.101252, 9.766048, 1.180924], [1.413902, 7.049913, 26.783458], [0.70681, 2.111098, 1.167224], [2.889227, 9.611312, 26.779135], [2.215024, 4.653152, 1.220405], [4.341518, 12.147284, 26.794106], [3.669383, 7.260911, 1.167521], [4.379096, 7.044933, 26.77549], [3.745549, 2.087989, 1.157561], [5.777657, 9.590879, 26.745426], [5.172182, 4.623191, 1.164926], [7.257846, 12.162112, 26.780609], [6.566727, 7.145995, 1.15453], [2.197751, 8.072711, 3.544302], [8.032128, 9.737773, 5.852434], [2.221314, 2.893851, 3.597094], [0.783068, 2.064226, 5.848001], [3.736481, 5.538869, 3.595832], [2.218579, 4.65591, 5.73029], [5.154461, 8.044062, 3.522821], [3.659441, 7.290227, 5.813779], [5.186032, 2.963287, 3.543653], [5.249129, 9.71685, 5.809388], [6.60186, 5.469513, 3.538232], [5.180178, 4.707063, 5.847614], [8.030179, 8.071844, 3.597483], [6.554152, 7.124504, 5.811176], [1.203557, 5.911033, 19.780614], [6.87913, 8.243884, 17.509278], [3.982827, 4.930503, 19.774795], [2.273952, 4.646117, 17.47357], [0.862675, 8.862249, 19.767033], [6.458488, 11.221807, 17.508823], [3.441696, 7.8323, 19.77584], [1.804253, 7.527324, 17.478091], [6.166336, 6.64697, 19.755961], [4.536483, 6.491758, 17.473888], [3.066916, 10.78595, 19.759093], [-0.059292, 2.82802, 17.491388], [5.811911, 9.612366, 19.679476], [4.093925, 9.36989, 17.50872], [1.197852, 5.96857, 15.149542], [6.845598, 8.290437, 12.871401], [3.918077, 4.892997, 15.148199], [2.235923, 4.649647, 12.837805], [8.112831, 11.423953, 15.152298], [6.427107, 11.176586, 12.873123], [3.491406, 7.799872, 15.160909], [1.823403, 7.554104, 12.860735], [6.22083, 6.703762, 15.159655], [4.550951, 6.458512, 12.858501], [1.615489, 3.081798, 15.147281], [-0.069345, 2.834297, 12.869634], [5.807561, 9.608165, 15.184291], [4.125756, 9.365316, 12.870915], [1.166401, 6.011145, 10.510503], [6.840345, 8.345279, 8.245177], [3.949492, 4.890325, 10.509626], [2.233365, 4.646943, 8.337007], [8.100909, 11.428356, 10.532898], [4.979714, 3.47396, 8.26271], [3.506357, 7.76915, 10.543153], [1.873762, 7.610511, 8.268482], [6.238951, 6.73123, 10.542821], [4.600132, 6.435397, 8.243825], [1.588646, 3.037137, 10.509974], [7.180902, 5.396016, 8.266522], [5.770289, 9.613429, 10.542868], [4.064482, 9.328136, 8.242379]]}}], "run_times": ["r²SCAN lattice constants in the DFT code (2 atoms): 86 s on 16 vCPUs (Intel Xeon).", "r²SCAN equation of state in the DFT code (2 atoms): 23 s on 16 vCPUs (Intel Xeon).", "vibrations with the learned potential PET-MAD (96 atoms): 45 s on 16 vCPUs (AMD EPYC).", "search for sites, and vibrations, with the learned potential PET-MAD, 4 runs (84 to 112 atoms): 132 to 487 s each on 16 vCPUs (AMD EPYC).", "r²SCAN relaxation, 14 runs (84 to 112 atoms): 31 to 1,265 s each on 16 vCPUs (AMD EPYC, Intel Xeon).", "search for the boundary's structure with the learned potential PET-MAD, 3 runs (84 to 112 atoms): 113 to 236 s each on 16 vCPUs (AMD EPYC, Intel Xeon)."]}